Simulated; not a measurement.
{"material": "Zn in Au at 450 K", "family": "solutes at the grain boundaries of liners, plugs and other chip metals", "design": {"metal": "Au", "solute": "Zn", "kelvin": 450}, "subject": "A solute's segregation to high-angle grain boundaries of a metal", "method": "The DFT code: r²SCAN with PAW at 420 eV and Gaussian smearing of 0.2 eV, extrapolated to none, with spin where the host is Co, and a starting spin on solutes that may keep one. One solute lies in a crystal of 96 to 128 atoms, or at one of three high-angle boundaries in a periodic bicrystal of 80 to 112. The learned potential PET-OMat (or PET-MAD, for Ti, and for O and F in Co, Mo and W) picks up to four sites at each, and DFT relaxes them. The boundaries' widths, the harmonic vibrations and the thermal expansion come from such a potential. White and Coghlan's isotherm combines the sites. Each energy is corrected, from DFT's stress, for the strain that the cell would release if the grain could swell or the boundary widen. The boundary's stiffness is the potential's.", "check_against_measurements": {"summary": "No usable free energy of one solute was found measured in any of these metals, so the checks are on others. On fourteen pairs in Cu, Ni, Al, Pt and Nb, the change between two solutes was 0.28 eV off, against 0.46 for predicting no change, and on ten in Fe it was 0.55 against 0.35, mostly since P and S were 1.1 and 0.7 eV too strong, with nearly every large change in the right direction. The measured values were about 0.6 of ours, so the error grows with the strength. Four pairs in hcp metals were checked, which is too few for a verdict. Ca and Y in Mg (−0.37 and −0.25 eV) were near the −0.32 and −0.27 that we derived from single boundaries' profiles (Mouhib 2024, whose own value from the peak is about −0.16, and Robson 2016). Co and Cr in Zr were too strong by 1.2 and 0.5 eV, against tracer diffusion's −0.07 and 0 (Corvalán Moya 2007), and the cause is unchecked. In an as-grown Ru film, which needn't be at equilibrium, one impurity that segregates in our calculation wasn't enriched at the boundaries (Wang and co-workers). Nothing checks the deepest site or the added volume, and the clean boundaries' energies, which the reports print, failed a check against hot metals, by threefold in W and Mo.", "properties": {"free energy of segregation to the boundaries": {"bar": "unchecked", "least_change_taken_as_resolved": "0.7 eV"}}, "failed": {"a clean boundary's energy": "an error in a change of 0.60 in the logarithm, against a bar of 0.30 and 0.50 for predicting no change"}}, "limits": "Three ordered boundaries stand for a polycrystal's. The sites fill independently, so solutes neither attract nor repel one another, beyond their own images 5 to 10 Å away. Whether the solute would dissolve or precipitate isn't tested. A site is set aside if the boundary rebuilds around it and stays so without the solute. In the small cell one grain can slide about 1 Å towards a solute. Such sites are kept, and their number is rough. A solute with no preference comes out near −0.05 eV, since the sites that are counted can make several monolayers. The boundaries in Ti, hcp Co and Au include twins or other boundaries of low energy, since some that are more general rebuild in the potential. r²SCAN in the DFT code gives hcp Co a fault of −75 mJ/m², against a measured 27 (Korner 1983), and magnetises Pd, which is held nonmagnetic here. The causes are unchecked. A solute with spin starts from one state in each cell, and no lower one is sought. In test cells of non-magnetic metals, of which only Cu's had a grain boundary, other starts lowered none by more than 0.13 eV, except Co in Au (0.7 eV). At the twist boundaries of Ti and hcp Co, the k-mesh lacks some of the cell's symmetry along its long axis, which the DFT code may warn of. The effect wasn't measured.", "values": [{"property": "volume that one dissolved atom adds", "value": -3.259, "unit": "Å³"}, {"property": "free energy of segregation to the boundaries", "value": -0.154, "unit": "eV"}, {"property": "segregation energy at the deepest site that was calculated", "value": -0.131, "unit": "eV"}], "free_energy_of_segregation_eV_by_kelvin": {"400": -0.145, "500": -0.165, "600": -0.19, "700": -0.219, "800": -0.25, "900": -0.282}, "report": "Au is fcc here, with a = 4.124 Å and a bulk modulus of 153 GPa.\nIn the grain, Zn (in place of one Au, 12 neighbours at 2.87 Å and the next at 4.14) changes the volume by -3.26 Å³, or -19% of one Au atom's. The learned potential PET-OMat relaxed that cell, and r²SCAN's forces on it were too small to ask for a further step.\nThe energy to move one Zn from the grain to each site, without vibrations, so that a negative one attracts it. The learned potential PET-OMat picked and first relaxed these sites, and r²SCAN in the DFT code relaxed them further wherever its forces asked for that. A site's number names a place in that clean boundary, and is the same for every solute in this metal. Its count can take in other sites that are nearly alike.\n  Σ9(221) tilt, clean 0.28 J/m² at 0 K:\n    -0.09 eV, counted as 7.8 sites/nm² (in place of one Au, 0.0 Å from site 1, with like sites only 2.92 Å apart, 10 neighbours at 2.63–2.92 Å and the next at 4.02)\n    -0.01 eV, counted as 3.9 sites/nm² (in place of one Au, 0.0 Å from site 10, with like sites only 2.92 Å apart, 12 neighbours at 2.73–3.05 Å and the next at 4.06)\n    +0.03 eV, counted as 7.8 sites/nm² (in place of one Au, 0.0 Å from site 8, with like sites only 2.91 Å apart, 12 neighbours at 2.83–3.06 Å and the next at 4.04)\n    +0.05 eV, counted as 7.8 sites/nm² (interstitial, with like sites only 2.91 Å apart, 8 neighbours at 2.47–2.68 Å and the next at 3.59)\n  Σ11(113) tilt, clean 0.12 J/m² at 0 K:\n    -0.06 eV, counted as 14.2 sites/nm² (in place of one Au, 0.0 Å from site 1, with like sites only 2.75 Å apart, 11 neighbours at 2.63–2.99 Å and the next at 3.98)\n    -0.02 eV, counted as 21.3 sites/nm² (in place of one Au, 0.0 Å from site 2, with like sites only 2.92 Å apart, 12 neighbours at 2.77–2.99 Å and the next at 4.10)\n    +0.08 eV, counted as 7.1 sites/nm² (in place of one Au, 0.0 Å from site 3, with like sites only 2.92 Å apart, 12 neighbours at 2.86–3.01 Å and the next at 4.17)\n  Σ5(100) twist, clean 0.32 J/m² at 0 K:\n    -0.13 eV, counted as 18.8 sites/nm² (in place of one Au, 0.2 Å from site 1, with like sites only 2.70 Å apart, 10 neighbours at 2.55–3.16 Å and the next at 3.84)\n    -0.07 eV, counted as 18.8 sites/nm² (in place of one Au, 0.1 Å from site 4, with like sites only 2.85 Å apart, 12 neighbours at 2.78–3.15 Å and the next at 4.10)\n    -0.04 eV, counted as 4.7 sites/nm² (in place of one Au, 0.0 Å from site 5, 12 neighbours at 2.83–2.95 Å and the next at 4.10)\n    +0.13 eV, counted as 9.4 sites/nm² (interstitial, 9 neighbours at 2.50–2.81 Å and the next at 3.65)\nTo the three boundaries together, at 450 K and a quarter of a monolayer, the free energy of segregation is -0.15 eV. It would be -0.12 without the vibrations and thermal expansion, which are the learned potential's, on the structures that it relaxed.", "cells": [{"cell": "clean grain", "dft_version": "0.2.0", "k_mesh": [6, 6, 6], "energy_eV": -1421658.4147126144, "stress_GPa": [[-0.0061, 0.0, 0.0], [0.0, -0.0061, 0.0], [0.0, 0.0, -0.0061]], "total_site_moment_bohr_magnetons": 0.0, "start_made_by": "the ideal lattice", "start_angstrom": {"symbols": ["Au", "Au", "Au", "Au", "Au", "Au", "Au", "Au", "Au", "Au", "Au", "Au", "Au", "Au", "Au", "Au", "Au", "Au", "Au", "Au", "Au", "Au", "Au", "Au", "Au", "Au", "Au", "Au", "Au", "Au", "Au", "Au", "Au", "Au", "Au", "Au", "Au", "Au", "Au", "Au", "Au", "Au", "Au", "Au", "Au", "Au", "Au", "Au", "Au", "Au", "Au", "Au", "Au", "Au", "Au", "Au", "Au", "Au", "Au", "Au", "Au", "Au", "Au", "Au", "Au", "Au", "Au", "Au", "Au", "Au", "Au", "Au", "Au", "Au", "Au", "Au", "Au", "Au", "Au", "Au", "Au", "Au", "Au", "Au", "Au", "Au", "Au", "Au", "Au", "Au", "Au", "Au", "Au", "Au", "Au", "Au", "Au", "Au", "Au", "Au", "Au", "Au", "Au", "Au", "Au", "Au", "Au", "Au"], "cell": [[12.3729, 0.0, 0.0], [0.0, 12.3729, 0.0], [0.0, 0.0, 12.3729]], "positions": [[0.0, 0.0, 0.0], [0.0, 2.06215, 2.06215], [2.06215, 0.0, 2.06215], [2.06215, 2.06215, 0.0], [0.0, 0.0, 4.1243], [0.0, 2.06215, 6.18645], [2.06215, 0.0, 6.18645], [2.06215, 2.06215, 4.1243], [0.0, 0.0, 8.2486], [0.0, 2.06215, 10.31075], [2.06215, 0.0, 10.31075], [2.06215, 2.06215, 8.2486], [0.0, 4.1243, 0.0], [0.0, 6.18645, 2.06215], [2.06215, 4.1243, 2.06215], [2.06215, 6.18645, 0.0], [0.0, 4.1243, 4.1243], [0.0, 6.18645, 6.18645], [2.06215, 4.1243, 6.18645], [2.06215, 6.18645, 4.1243], [0.0, 4.1243, 8.2486], [0.0, 6.18645, 10.31075], [2.06215, 4.1243, 10.31075], [2.06215, 6.18645, 8.2486], [0.0, 8.2486, 0.0], [0.0, 10.31075, 2.06215], [2.06215, 8.2486, 2.06215], [2.06215, 10.31075, 0.0], [0.0, 8.2486, 4.1243], [0.0, 10.31075, 6.18645], [2.06215, 8.2486, 6.18645], [2.06215, 10.31075, 4.1243], [0.0, 8.2486, 8.2486], [0.0, 10.31075, 10.31075], [2.06215, 8.2486, 10.31075], [2.06215, 10.31075, 8.2486], [4.1243, 0.0, 0.0], [4.1243, 2.06215, 2.06215], [6.18645, 0.0, 2.06215], [6.18645, 2.06215, 0.0], [4.1243, 0.0, 4.1243], [4.1243, 2.06215, 6.18645], [6.18645, 0.0, 6.18645], [6.18645, 2.06215, 4.1243], [4.1243, 0.0, 8.2486], [4.1243, 2.06215, 10.31075], [6.18645, 0.0, 10.31075], [6.18645, 2.06215, 8.2486], [4.1243, 4.1243, 0.0], [4.1243, 6.18645, 2.06215], [6.18645, 4.1243, 2.06215], [6.18645, 6.18645, 0.0], [4.1243, 4.1243, 4.1243], [4.1243, 6.18645, 6.18645], [6.18645, 4.1243, 6.18645], [6.18645, 6.18645, 4.1243], [4.1243, 4.1243, 8.2486], [4.1243, 6.18645, 10.31075], [6.18645, 4.1243, 10.31075], [6.18645, 6.18645, 8.2486], [4.1243, 8.2486, 0.0], [4.1243, 10.31075, 2.06215], [6.18645, 8.2486, 2.06215], [6.18645, 10.31075, 0.0], [4.1243, 8.2486, 4.1243], [4.1243, 10.31075, 6.18645], [6.18645, 8.2486, 6.18645], [6.18645, 10.31075, 4.1243], [4.1243, 8.2486, 8.2486], [4.1243, 10.31075, 10.31075], [6.18645, 8.2486, 10.31075], [6.18645, 10.31075, 8.2486], [8.2486, 0.0, 0.0], [8.2486, 2.06215, 2.06215], [10.31075, 0.0, 2.06215], [10.31075, 2.06215, 0.0], [8.2486, 0.0, 4.1243], [8.2486, 2.06215, 6.18645], [10.31075, 0.0, 6.18645], [10.31075, 2.06215, 4.1243], [8.2486, 0.0, 8.2486], [8.2486, 2.06215, 10.31075], [10.31075, 0.0, 10.31075], [10.31075, 2.06215, 8.2486], [8.2486, 4.1243, 0.0], [8.2486, 6.18645, 2.06215], [10.31075, 4.1243, 2.06215], [10.31075, 6.18645, 0.0], [8.2486, 4.1243, 4.1243], [8.2486, 6.18645, 6.18645], [10.31075, 4.1243, 6.18645], [10.31075, 6.18645, 4.1243], [8.2486, 4.1243, 8.2486], [8.2486, 6.18645, 10.31075], [10.31075, 4.1243, 10.31075], [10.31075, 6.18645, 8.2486], [8.2486, 8.2486, 0.0], [8.2486, 10.31075, 2.06215], [10.31075, 8.2486, 2.06215], [10.31075, 10.31075, 0.0], [8.2486, 8.2486, 4.1243], [8.2486, 10.31075, 6.18645], [10.31075, 8.2486, 6.18645], [10.31075, 10.31075, 4.1243], [8.2486, 8.2486, 8.2486], [8.2486, 10.31075, 10.31075], [10.31075, 8.2486, 10.31075], [10.31075, 10.31075, 8.2486]]}, "relaxed_by_dft_angstrom": {"symbols": ["Au", "Au", "Au", "Au", "Au", "Au", "Au", "Au", "Au", "Au", "Au", "Au", "Au", "Au", "Au", "Au", "Au", "Au", "Au", "Au", "Au", "Au", "Au", "Au", "Au", "Au", "Au", "Au", "Au", "Au", "Au", "Au", "Au", "Au", "Au", "Au", "Au", "Au", "Au", "Au", "Au", "Au", "Au", "Au", "Au", "Au", "Au", "Au", "Au", "Au", "Au", "Au", "Au", "Au", "Au", "Au", "Au", "Au", "Au", "Au", "Au", "Au", "Au", "Au", "Au", "Au", "Au", "Au", "Au", "Au", "Au", "Au", "Au", "Au", "Au", "Au", "Au", "Au", "Au", "Au", "Au", "Au", "Au", "Au", "Au", "Au", "Au", "Au", "Au", "Au", "Au", "Au", "Au", "Au", "Au", "Au", "Au", "Au", "Au", "Au", "Au", "Au", "Au", "Au", "Au", "Au", "Au", "Au"], "cell": [[12.3729, 0.0, 0.0], [0.0, 12.3729, 0.0], [0.0, 0.0, 12.3729]], "positions": [[0.0, 0.0, 0.0], [0.0, 2.06215, 2.06215], [2.06215, 0.0, 2.06215], [2.06215, 2.06215, 0.0], [0.0, 0.0, 4.1243], [0.0, 2.06215, 6.18645], [2.06215, 0.0, 6.18645], [2.06215, 2.06215, 4.1243], [0.0, 0.0, 8.2486], [0.0, 2.06215, 10.31075], [2.06215, 0.0, 10.31075], [2.06215, 2.06215, 8.2486], [0.0, 4.1243, 0.0], [0.0, 6.18645, 2.06215], [2.06215, 4.1243, 2.06215], [2.06215, 6.18645, 0.0], [0.0, 4.1243, 4.1243], [0.0, 6.18645, 6.18645], [2.06215, 4.1243, 6.18645], [2.06215, 6.18645, 4.1243], [0.0, 4.1243, 8.2486], [0.0, 6.18645, 10.31075], [2.06215, 4.1243, 10.31075], [2.06215, 6.18645, 8.2486], [0.0, 8.2486, 0.0], [0.0, 10.31075, 2.06215], [2.06215, 8.2486, 2.06215], [2.06215, 10.31075, 0.0], [0.0, 8.2486, 4.1243], [0.0, 10.31075, 6.18645], [2.06215, 8.2486, 6.18645], [2.06215, 10.31075, 4.1243], [0.0, 8.2486, 8.2486], [0.0, 10.31075, 10.31075], [2.06215, 8.2486, 10.31075], [2.06215, 10.31075, 8.2486], [4.1243, 0.0, 0.0], [4.1243, 2.06215, 2.06215], [6.18645, 0.0, 2.06215], [6.18645, 2.06215, 0.0], [4.1243, 0.0, 4.1243], [4.1243, 2.06215, 6.18645], [6.18645, 0.0, 6.18645], [6.18645, 2.06215, 4.1243], [4.1243, 0.0, 8.2486], [4.1243, 2.06215, 10.31075], [6.18645, 0.0, 10.31075], [6.18645, 2.06215, 8.2486], [4.1243, 4.1243, 0.0], [4.1243, 6.18645, 2.06215], [6.18645, 4.1243, 2.06215], [6.18645, 6.18645, 0.0], [4.1243, 4.1243, 4.1243], [4.1243, 6.18645, 6.18645], [6.18645, 4.1243, 6.18645], [6.18645, 6.18645, 4.1243], [4.1243, 4.1243, 8.2486], [4.1243, 6.18645, 10.31075], [6.18645, 4.1243, 10.31075], [6.18645, 6.18645, 8.2486], [4.1243, 8.2486, 0.0], [4.1243, 10.31075, 2.06215], [6.18645, 8.2486, 2.06215], [6.18645, 10.31075, 0.0], [4.1243, 8.2486, 4.1243], [4.1243, 10.31075, 6.18645], [6.18645, 8.2486, 6.18645], [6.18645, 10.31075, 4.1243], [4.1243, 8.2486, 8.2486], [4.1243, 10.31075, 10.31075], [6.18645, 8.2486, 10.31075], [6.18645, 10.31075, 8.2486], [8.2486, 0.0, 0.0], [8.2486, 2.06215, 2.06215], [10.31075, 0.0, 2.06215], [10.31075, 2.06215, 0.0], [8.2486, 0.0, 4.1243], [8.2486, 2.06215, 6.18645], [10.31075, 0.0, 6.18645], [10.31075, 2.06215, 4.1243], [8.2486, 0.0, 8.2486], [8.2486, 2.06215, 10.31075], [10.31075, 0.0, 10.31075], [10.31075, 2.06215, 8.2486], [8.2486, 4.1243, 0.0], [8.2486, 6.18645, 2.06215], [10.31075, 4.1243, 2.06215], [10.31075, 6.18645, 0.0], [8.2486, 4.1243, 4.1243], [8.2486, 6.18645, 6.18645], [10.31075, 4.1243, 6.18645], [10.31075, 6.18645, 4.1243], [8.2486, 4.1243, 8.2486], [8.2486, 6.18645, 10.31075], [10.31075, 4.1243, 10.31075], [10.31075, 6.18645, 8.2486], [8.2486, 8.2486, 0.0], [8.2486, 10.31075, 2.06215], [10.31075, 8.2486, 2.06215], [10.31075, 10.31075, 0.0], [8.2486, 8.2486, 4.1243], [8.2486, 10.31075, 6.18645], [10.31075, 8.2486, 6.18645], [10.31075, 10.31075, 4.1243], [8.2486, 8.2486, 8.2486], [8.2486, 10.31075, 10.31075], [10.31075, 8.2486, 10.31075], [10.31075, 10.31075, 8.2486]]}}, {"cell": "grain with one Zn", "site": "in place of one Au, 12 neighbours at 2.87 Å and the next at 4.14", "energy_from_the_grain_eV": 0.0, "dft_version": "0.2.0", "k_mesh": [6, 6, 6], "energy_eV": -1411821.040399924, "stress_GPa": [[0.2568, -0.0, -0.0], [-0.0, 0.2568, -0.0], [-0.0, -0.0, 0.2568]], "total_site_moment_bohr_magnetons": 0.0, "start_made_by": "relaxation in the learned potential PET-OMat", "start_angstrom": {"symbols": ["Zn", "Au", "Au", "Au", "Au", "Au", "Au", "Au", "Au", "Au", "Au", "Au", "Au", "Au", "Au", "Au", "Au", "Au", "Au", "Au", "Au", "Au", "Au", "Au", "Au", "Au", "Au", "Au", "Au", "Au", "Au", "Au", "Au", "Au", "Au", "Au", "Au", "Au", "Au", "Au", "Au", "Au", "Au", "Au", "Au", "Au", "Au", "Au", "Au", "Au", "Au", "Au", "Au", "Au", "Au", "Au", "Au", "Au", "Au", "Au", "Au", "Au", "Au", "Au", "Au", "Au", "Au", "Au", "Au", "Au", "Au", "Au", "Au", "Au", "Au", "Au", "Au", "Au", "Au", "Au", "Au", "Au", "Au", "Au", "Au", "Au", "Au", "Au", "Au", "Au", "Au", "Au", "Au", "Au", "Au", "Au", "Au", "Au", "Au", "Au", "Au", "Au", "Au", "Au", "Au", "Au", "Au", "Au"], "cell": [[12.3729, 0.0, 0.0], [0.0, 12.3729, 0.0], [0.0, 0.0, 12.3729]], "positions": [[0.001141, 0.002503, 0.005775], [0.001141, 2.035424, 2.038696], [2.034062, 0.002503, 2.038696], [2.034062, 2.035424, 0.005775], [0.001141, 0.002503, 4.142706], [0.001141, 2.06907, 6.192225], [2.067709, 0.002503, 6.192225], [2.05971, 2.061072, 4.122686], [0.001141, 0.002503, 8.241744], [0.001141, 2.035424, 10.345755], [2.034062, 0.002503, 10.345755], [2.05971, 2.061072, 8.261764], [0.001141, 4.139434, 0.005775], [0.001141, 6.188953, 2.072342], [2.05971, 4.119414, 2.064344], [2.067709, 6.188953, 0.005775], [0.001141, 4.123086, 4.126358], [0.001141, 6.188953, 6.192225], [2.062922, 4.125529, 6.192225], [2.062922, 6.188953, 4.1288], [0.001141, 4.123086, 8.258092], [0.001141, 6.188953, 10.312108], [2.05971, 4.119414, 10.320107], [2.062922, 6.188953, 8.25565], [0.001141, 8.238473, 0.005775], [0.001141, 10.342483, 2.038696], [2.05971, 8.258492, 2.064344], [2.034062, 10.342483, 0.005775], [0.001141, 8.25482, 4.126358], [0.001141, 10.308836, 6.192225], [2.062922, 8.252378, 6.192225], [2.05971, 10.316835, 4.122686], [0.001141, 8.25482, 8.258092], [0.001141, 10.342483, 10.345755], [2.05971, 8.258492, 10.320107], [2.05971, 10.316835, 8.261764], [4.138072, 0.002503, 0.005775], [4.118053, 2.061072, 2.064344], [6.187591, 0.002503, 2.072342], [6.187591, 2.06907, 0.005775], [4.121725, 0.002503, 4.126358], [4.124167, 2.064284, 6.192225], [6.187591, 0.002503, 6.192225], [6.187591, 2.064284, 4.1288], [4.121725, 0.002503, 8.258092], [4.118053, 2.061072, 10.320107], [6.187591, 0.002503, 10.312108], [6.187591, 2.064284, 8.25565], [4.121725, 4.123086, 0.005775], [4.124167, 6.188953, 2.067555], [6.187591, 4.125529, 2.067555], [6.187591, 6.188953, 0.005775], [4.123658, 4.12502, 4.128292], [4.124848, 6.188953, 6.192225], [6.187591, 4.12621, 6.192225], [6.187591, 6.188953, 4.129482], [4.123658, 4.12502, 8.256158], [4.124167, 6.188953, 10.316895], [6.187591, 4.125529, 10.316895], [6.187591, 6.188953, 8.254968], [4.121725, 8.25482, 0.005775], [4.118053, 10.316835, 2.064344], [6.187591, 8.252378, 2.067555], [6.187591, 10.308836, 0.005775], [4.123658, 8.252887, 4.128292], [4.124167, 10.313623, 6.192225], [6.187591, 8.251696, 6.192225], [6.187591, 10.313623, 4.1288], [4.123658, 8.252887, 8.256158], [4.118053, 10.316835, 10.320107], [6.187591, 8.252378, 10.316895], [6.187591, 10.313623, 8.25565], [8.237111, 0.002503, 0.005775], [8.25713, 2.061072, 2.064344], [10.341121, 0.002503, 2.038696], [10.341121, 2.035424, 0.005775], [8.253458, 0.002503, 4.126358], [8.251016, 2.064284, 6.192225], [10.307474, 0.002503, 6.192225], [10.315473, 2.061072, 4.122686], [8.253458, 0.002503, 8.258092], [8.25713, 2.061072, 10.320107], [10.341121, 0.002503, 10.345755], [10.315473, 2.061072, 8.261764], [8.253458, 4.123086, 0.005775], [8.251016, 6.188953, 2.067555], [10.315473, 4.119414, 2.064344], [10.307474, 6.188953, 0.005775], [8.251525, 4.12502, 4.128292], [8.250334, 6.188953, 6.192225], [10.312261, 4.125529, 6.192225], [10.312261, 6.188953, 4.1288], [8.251525, 4.12502, 8.256158], [8.251016, 6.188953, 10.316895], [10.315473, 4.119414, 10.320107], [10.312261, 6.188953, 8.25565], [8.253458, 8.25482, 0.005775], [8.25713, 10.316835, 2.064344], [10.315473, 8.258492, 2.064344], [10.341121, 10.342483, 0.005775], [8.251525, 8.252887, 4.128292], [8.251016, 10.313623, 6.192225], [10.312261, 8.252378, 6.192225], [10.315473, 10.316835, 4.122686], [8.251525, 8.252887, 8.256158], [8.25713, 10.316835, 10.320107], [10.315473, 8.258492, 10.320107], [10.315473, 10.316835, 8.261764]]}, "relaxed_by_dft_angstrom": {"symbols": ["Zn", "Au", "Au", "Au", "Au", "Au", "Au", "Au", "Au", "Au", "Au", "Au", "Au", "Au", "Au", "Au", "Au", "Au", "Au", "Au", "Au", "Au", "Au", "Au", "Au", "Au", "Au", "Au", "Au", "Au", "Au", "Au", "Au", "Au", "Au", "Au", "Au", "Au", "Au", "Au", "Au", "Au", "Au", "Au", "Au", "Au", "Au", "Au", "Au", "Au", "Au", "Au", "Au", "Au", "Au", "Au", "Au", "Au", "Au", "Au", "Au", "Au", "Au", "Au", "Au", "Au", "Au", "Au", "Au", "Au", "Au", "Au", "Au", "Au", "Au", "Au", "Au", "Au", "Au", "Au", "Au", "Au", "Au", "Au", "Au", "Au", "Au", "Au", "Au", "Au", "Au", "Au", "Au", "Au", "Au", "Au", "Au", "Au", "Au", "Au", "Au", "Au", "Au", "Au", "Au", "Au", "Au", "Au"], "cell": [[12.3729, 0.0, 0.0], [0.0, 12.3729, 0.0], [0.0, 0.0, 12.3729]], "positions": [[0.001141, 0.002503, 0.005775], [0.001141, 2.035424, 2.038696], [2.034062, 0.002503, 2.038696], [2.034062, 2.035424, 0.005775], [0.001141, 0.002503, 4.142706], [0.001141, 2.06907, 6.192225], [2.067708, 0.002503, 6.192225], [2.05971, 2.061072, 4.122686], [0.001141, 0.002503, 8.241744], [0.001141, 2.035424, 10.345755], [2.034062, 0.002503, 10.345755], [2.05971, 2.061072, 8.261764], [0.001141, 4.139434, 0.005775], [0.001141, 6.188953, 2.072342], [2.05971, 4.119414, 2.064344], [2.067708, 6.188953, 0.005775], [0.001141, 4.123086, 4.126358], [0.001141, 6.188953, 6.192225], [2.062922, 4.125529, 6.192225], [2.062922, 6.188953, 4.1288], [0.001141, 4.123086, 8.258092], [0.001141, 6.188953, 10.312108], [2.05971, 4.119414, 10.320107], [2.062922, 6.188953, 8.25565], [0.001141, 8.238473, 0.005775], [0.001141, 10.342483, 2.038696], [2.05971, 8.258492, 2.064344], [2.034062, 10.342483, 0.005775], [0.001141, 8.25482, 4.126358], [0.001141, 10.308836, 6.192225], [2.062922, 8.252378, 6.192225], [2.05971, 10.316835, 4.122686], [0.001141, 8.25482, 8.258092], [0.001141, 10.342483, 10.345755], [2.05971, 8.258492, 10.320107], [2.05971, 10.316835, 8.261764], [4.138072, 0.002503, 0.005775], [4.118052, 2.061072, 2.064344], [6.187591, 0.002503, 2.072342], [6.187591, 2.06907, 0.005775], [4.121724, 0.002503, 4.126358], [4.124167, 2.064284, 6.192225], [6.187591, 0.002503, 6.192225], [6.187591, 2.064284, 4.1288], [4.121724, 0.002503, 8.258092], [4.118052, 2.061072, 10.320107], [6.187591, 0.002503, 10.312108], [6.187591, 2.064284, 8.25565], [4.121724, 4.123086, 0.005775], [4.124167, 6.188953, 2.067555], [6.187591, 4.125529, 2.067555], [6.187591, 6.188953, 0.005775], [4.123658, 4.12502, 4.128292], [4.124848, 6.188953, 6.192225], [6.187591, 4.12621, 6.192225], [6.187591, 6.188953, 4.129482], [4.123658, 4.12502, 8.256158], [4.124167, 6.188953, 10.316895], [6.187591, 4.125529, 10.316895], [6.187591, 6.188953, 8.254968], [4.121724, 8.25482, 0.005775], [4.118052, 10.316835, 2.064344], [6.187591, 8.252378, 2.067555], [6.187591, 10.308836, 0.005775], [4.123658, 8.252887, 4.128292], [4.124167, 10.313623, 6.192225], [6.187591, 8.251696, 6.192225], [6.187591, 10.313623, 4.1288], [4.123658, 8.252887, 8.256158], [4.118052, 10.316835, 10.320107], [6.187591, 8.252378, 10.316895], [6.187591, 10.313623, 8.25565], [8.237111, 0.002503, 0.005775], [8.25713, 2.061072, 2.064344], [10.341121, 0.002503, 2.038696], [10.341121, 2.035424, 0.005775], [8.253458, 0.002503, 4.126358], [8.251016, 2.064284, 6.192225], [10.307474, 0.002503, 6.192225], [10.315473, 2.061072, 4.122686], [8.253458, 0.002503, 8.258092], [8.25713, 2.061072, 10.320107], [10.341121, 0.002503, 10.345755], [10.315473, 2.061072, 8.261764], [8.253458, 4.123086, 0.005775], [8.251016, 6.188953, 2.067555], [10.315473, 4.119414, 2.064344], [10.307474, 6.188953, 0.005775], [8.251525, 4.12502, 4.128292], [8.250334, 6.188953, 6.192225], [10.312261, 4.125529, 6.192225], [10.312261, 6.188953, 4.1288], [8.251525, 4.12502, 8.256158], [8.251016, 6.188953, 10.316895], [10.315473, 4.119414, 10.320107], [10.312261, 6.188953, 8.25565], [8.253458, 8.25482, 0.005775], [8.25713, 10.316835, 2.064344], [10.315473, 8.258492, 2.064344], [10.341121, 10.342483, 0.005775], [8.251525, 8.252887, 4.128292], [8.251016, 10.313623, 6.192225], [10.312261, 8.252378, 6.192225], [10.315473, 10.316835, 4.122686], [8.251525, 8.252887, 8.256158], [8.25713, 10.316835, 10.320107], [10.315473, 8.258492, 10.320107], [10.315473, 10.316835, 8.261764]]}}, {"cell": "clean Σ9(221) tilt boundary", "k_mesh": [4, 4, 2], "energy_eV": -1263693.6479817806, "stress_GPa": [[1.8215, -0.0, -0.0], [-0.0, 0.8446, -0.0224], [-0.0, -0.0224, 0.1522]], "total_site_moment_bohr_magnetons": 0.0, "start_made_by": "relaxation in the learned potential PET-OMat", "start_angstrom": {"symbols": ["Au", "Au", "Au", "Au", "Au", "Au", "Au", "Au", "Au", "Au", "Au", "Au", "Au", "Au", "Au", "Au", "Au", "Au", "Au", "Au", "Au", "Au", "Au", "Au", "Au", "Au", "Au", "Au", "Au", "Au", "Au", "Au", "Au", "Au", "Au", "Au", "Au", "Au", "Au", "Au", "Au", "Au", "Au", "Au", "Au", "Au", "Au", "Au", "Au", "Au", "Au", "Au", "Au", "Au", "Au", "Au", "Au", "Au", "Au", "Au", "Au", "Au", "Au", "Au", "Au", "Au", "Au", "Au", "Au", "Au", "Au", "Au", "Au", "Au", "Au", "Au", "Au", "Au", "Au", "Au", "Au", "Au", "Au", "Au", "Au", "Au", "Au", "Au", "Au", "Au", "Au", "Au", "Au", "Au", "Au", "Au"], "cell": [[8.748961, -0.0, -0.0], [-0.0, 8.748961, -0.0], [-0.0, 0.874896, 22.723757]], "positions": [[0.733412, 8.960013, 17.651786], [2.191572, 2.654693, 18.190773], [0.733412, 5.008933, 18.8799], [2.191572, 7.443583, 19.701152], [0.733412, 1.157521, 20.371398], [2.191572, 3.588873, 20.951993], [0.733412, 5.997183, 21.730097], [2.191572, 8.419217, 22.417087], [0.733412, 1.274692, 0.333305], [2.191572, 3.696726, 1.020296], [0.733412, 6.105035, 1.798399], [2.191572, 8.536388, 2.378995], [0.733412, 2.250326, 3.049241], [2.191572, 4.684976, 3.870492], [0.733412, 7.039216, 4.559619], [2.191572, 0.733896, 5.098607], [2.191572, 6.579051, 16.989356], [0.733412, 2.227644, 15.759791], [2.191572, 4.598527, 15.063931], [0.733412, 7.06246, 14.569688], [2.191572, 0.665099, 13.858661], [0.733412, 3.07793, 13.030464], [2.191572, 5.591557, 12.386317], [0.733412, 8.031318, 11.790418], [2.191572, 1.662591, 10.959975], [0.733412, 4.102352, 10.364076], [2.191572, 6.615979, 9.719929], [0.733412, 9.02881, 8.891731], [2.191572, 2.631449, 8.180705], [0.733412, 5.095382, 7.686462], [2.191572, 7.466265, 6.990602], [0.733412, 3.114858, 5.761037], [3.649732, 8.960013, 17.651786], [5.107893, 2.654693, 18.190773], [3.649732, 5.008933, 18.8799], [5.107893, 7.443583, 19.701152], [3.649732, 1.157521, 20.371398], [5.107893, 3.588873, 20.951993], [3.649732, 5.997183, 21.730097], [5.107893, 8.419217, 22.417087], [3.649732, 1.274692, 0.333305], [5.107893, 3.696726, 1.020296], [3.649732, 6.105035, 1.798399], [5.107893, 8.536388, 2.378995], [3.649732, 2.250326, 3.049241], [5.107893, 4.684976, 3.870492], [3.649732, 7.039216, 4.559619], [5.107893, 0.733896, 5.098607], [5.107893, 6.579051, 16.989356], [3.649732, 2.227644, 15.759791], [5.107893, 4.598527, 15.063931], [3.649732, 7.06246, 14.569688], [5.107893, 0.665099, 13.858661], [3.649732, 3.07793, 13.030464], [5.107893, 5.591557, 12.386317], [3.649732, 8.031318, 11.790418], [5.107893, 1.662591, 10.959975], [3.649732, 4.102352, 10.364076], [5.107893, 6.615979, 9.719929], [3.649732, 9.02881, 8.891731], [5.107893, 2.631449, 8.180705], [3.649732, 5.095382, 7.686462], [5.107893, 7.466265, 6.990602], [3.649732, 3.114858, 5.761037], [6.566053, 8.960013, 17.651786], [8.024213, 2.654693, 18.190773], [6.566053, 5.008933, 18.8799], [8.024213, 7.443583, 19.701152], [6.566053, 1.157521, 20.371398], [8.024213, 3.588873, 20.951993], [6.566053, 5.997183, 21.730097], [8.024213, 8.419217, 22.417087], [6.566053, 1.274692, 0.333305], [8.024213, 3.696726, 1.020296], [6.566053, 6.105035, 1.798399], [8.024213, 8.536388, 2.378995], [6.566053, 2.250326, 3.049241], [8.024213, 4.684976, 3.870492], [6.566053, 7.039216, 4.559619], [8.024213, 0.733896, 5.098607], [8.024213, 6.579051, 16.989356], [6.566053, 2.227644, 15.759791], [8.024213, 4.598527, 15.063931], [6.566053, 7.06246, 14.569688], [8.024213, 0.665099, 13.858661], [6.566053, 3.07793, 13.030464], [8.024213, 5.591557, 12.386317], [6.566053, 8.031318, 11.790418], [8.024213, 1.662591, 10.959975], [6.566053, 4.102352, 10.364076], [8.024213, 6.615979, 9.719929], [6.566053, 9.02881, 8.891731], [8.024213, 2.631449, 8.180705], [6.566053, 5.095382, 7.686462], [8.024213, 7.466265, 6.990602], [6.566053, 3.114858, 5.761037]]}, "relaxed_by_dft_angstrom": {"symbols": ["Au", "Au", "Au", "Au", "Au", "Au", "Au", "Au", "Au", "Au", "Au", "Au", "Au", "Au", "Au", "Au", "Au", "Au", "Au", "Au", "Au", "Au", "Au", "Au", "Au", "Au", "Au", "Au", "Au", "Au", "Au", "Au", "Au", "Au", "Au", "Au", "Au", "Au", "Au", "Au", "Au", "Au", "Au", "Au", "Au", "Au", "Au", "Au", "Au", "Au", "Au", "Au", "Au", "Au", "Au", "Au", "Au", "Au", "Au", "Au", "Au", "Au", "Au", "Au", "Au", "Au", "Au", "Au", "Au", "Au", "Au", "Au", "Au", "Au", "Au", "Au", "Au", "Au", "Au", "Au", "Au", "Au", "Au", "Au", "Au", "Au", "Au", "Au", "Au", "Au", "Au", "Au", "Au", "Au", "Au", "Au"], "cell": [[8.748961, 0.0, 0.0], [0.0, 8.748961, 0.0], [0.0, 0.874896, 22.723757]], "positions": [[0.733412, 8.955521, 17.629233], [2.191572, 2.656861, 18.177018], [0.733412, 5.007063, 18.882518], [2.191572, 7.455437, 19.694462], [0.733412, 1.166417, 20.348328], [2.191572, 3.591299, 20.96301], [0.733412, 6.002419, 21.722182], [2.191572, 8.431066, 22.413244], [0.733412, 1.262843, 0.337149], [2.191572, 3.69149, 1.02821], [0.733412, 6.10261, 1.787383], [2.191572, 8.527492, 2.402065], [0.733412, 2.238472, 3.055931], [2.191572, 4.686846, 3.867875], [0.733412, 7.037048, 4.573375], [2.191572, 0.738388, 5.12116], [2.191572, 6.568374, 16.993431], [0.733412, 2.22723, 15.748321], [2.191572, 4.59751, 15.075037], [0.733412, 7.068918, 14.577137], [2.191572, 0.666951, 13.856788], [0.733412, 3.088457, 13.025806], [2.191572, 5.590352, 12.39871], [0.733412, 8.030089, 11.785881], [2.191572, 1.66382, 10.964511], [0.733412, 4.103557, 10.351683], [2.191572, 6.605452, 9.724587], [0.733412, 9.026958, 8.893605], [2.191572, 2.624991, 8.173255], [0.733412, 5.096399, 7.675355], [2.191572, 7.466679, 7.002071], [0.733412, 3.125535, 5.756962], [3.649732, 8.955521, 17.629233], [5.107893, 2.656861, 18.177018], [3.649732, 5.007063, 18.882518], [5.107893, 7.455437, 19.694462], [3.649732, 1.166417, 20.348328], [5.107893, 3.591299, 20.96301], [3.649732, 6.002419, 21.722182], [5.107893, 8.431066, 22.413244], [3.649732, 1.262843, 0.337149], [5.107893, 3.69149, 1.02821], [3.649732, 6.10261, 1.787383], [5.107893, 8.527492, 2.402065], [3.649732, 2.238472, 3.055931], [5.107893, 4.686846, 3.867875], [3.649732, 7.037048, 4.573375], [5.107893, 0.738388, 5.12116], [5.107893, 6.568374, 16.993431], [3.649732, 2.22723, 15.748321], [5.107893, 4.59751, 15.075037], [3.649732, 7.068918, 14.577137], [5.107893, 0.666951, 13.856788], [3.649732, 3.088457, 13.025806], [5.107893, 5.590352, 12.39871], [3.649732, 8.030089, 11.785881], [5.107893, 1.66382, 10.964511], [3.649732, 4.103557, 10.351683], [5.107893, 6.605452, 9.724587], [3.649732, 9.026958, 8.893605], [5.107893, 2.624991, 8.173255], [3.649732, 5.096399, 7.675355], [5.107893, 7.466679, 7.002071], [3.649732, 3.125535, 5.756962], [6.566053, 8.955521, 17.629233], [8.024213, 2.656861, 18.177018], [6.566053, 5.007063, 18.882518], [8.024213, 7.455437, 19.694462], [6.566053, 1.166417, 20.348328], [8.024213, 3.591299, 20.96301], [6.566053, 6.002419, 21.722182], [8.024213, 8.431066, 22.413244], [6.566053, 1.262843, 0.337149], [8.024213, 3.69149, 1.02821], [6.566053, 6.10261, 1.787383], [8.024213, 8.527492, 2.402065], [6.566053, 2.238472, 3.055931], [8.024213, 4.686846, 3.867875], [6.566053, 7.037048, 4.573375], [8.024213, 0.738388, 5.12116], [8.024213, 6.568374, 16.993431], [6.566053, 2.22723, 15.748321], [8.024213, 4.59751, 15.075037], [6.566053, 7.068918, 14.577137], [8.024213, 0.666951, 13.856788], [6.566053, 3.088457, 13.025806], [8.024213, 5.590352, 12.39871], [6.566053, 8.030089, 11.785881], [8.024213, 1.66382, 10.964511], [6.566053, 4.103557, 10.351683], [8.024213, 6.605452, 9.724587], [6.566053, 9.026958, 8.893605], [8.024213, 2.624991, 8.173255], [6.566053, 5.096399, 7.675355], [8.024213, 7.466679, 7.002071], [6.566053, 3.125535, 5.756962]]}}, {"cell": "Σ9(221) tilt boundary with one Zn", "site": "in place of one Au, 0.0 Å from site 1, with like sites only 2.92 Å apart, 10 neighbours at 2.63–2.92 Å and the next at 4.02", "energy_from_the_grain_eV": -0.087, "k_mesh": [4, 4, 2], "energy_eV": -1253856.356128748, "stress_GPa": [[2.2153, -0.0, -0.0], [-0.0, 1.2173, 0.0291], [-0.0, 0.0291, 0.5896]], "total_site_moment_bohr_magnetons": 0.0, "start_made_by": "relaxation in the learned potential PET-OMat", "start_angstrom": {"symbols": ["Au", "Au", "Au", "Au", "Au", "Au", "Au", "Au", "Au", "Au", "Au", "Au", "Au", "Au", "Au", "Au", "Zn", "Au", "Au", "Au", "Au", "Au", "Au", "Au", "Au", "Au", "Au", "Au", "Au", "Au", "Au", "Au", "Au", "Au", "Au", "Au", "Au", "Au", "Au", "Au", "Au", "Au", "Au", "Au", "Au", "Au", "Au", "Au", "Au", "Au", "Au", "Au", "Au", "Au", "Au", "Au", "Au", "Au", "Au", "Au", "Au", "Au", "Au", "Au", "Au", "Au", "Au", "Au", "Au", "Au", "Au", "Au", "Au", "Au", "Au", "Au", "Au", "Au", "Au", "Au", "Au", "Au", "Au", "Au", "Au", "Au", "Au", "Au", "Au", "Au", "Au", "Au", "Au", "Au", "Au", "Au"], "cell": [[8.748961, 0.0, 0.0], [0.0, 8.748961, 0.0], [0.0, 0.874896, 22.723757]], "positions": [[0.754668, 8.891585, 17.537939], [2.192516, 2.584142, 18.183045], [0.769221, 4.983317, 18.809391], [2.192516, 7.414704, 19.623955], [0.738205, 1.133525, 20.311253], [2.192516, 3.576072, 20.945475], [0.739696, 5.989768, 21.698897], [2.192516, 8.41847, 22.389209], [0.736008, 1.251303, 0.320296], [2.192516, 3.684228, 1.015879], [0.73658, 6.100221, 1.778802], [2.192516, 8.528917, 2.393658], [0.735477, 2.239152, 3.055136], [2.192516, 4.687553, 3.863027], [0.736052, 7.039906, 4.57542], [2.192516, 0.742702, 5.122263], [2.192516, 6.606778, 17.029855], [0.734935, 2.266362, 15.751981], [2.192516, 4.690456, 15.217947], [0.75654, 7.136027, 14.698074], [2.192516, 0.712594, 13.855461], [0.7434, 3.136713, 13.046804], [2.192516, 5.623219, 12.473014], [0.737803, 8.040713, 11.817666], [2.192516, 1.683975, 10.982887], [0.737265, 4.131993, 10.379358], [2.192516, 6.618135, 9.753648], [0.736326, 9.036822, 8.906033], [2.192516, 2.638701, 8.193581], [0.734811, 5.103365, 7.693866], [2.192516, 7.472594, 7.012504], [0.736058, 3.133695, 5.765961], [3.630365, 8.891585, 17.537939], [5.104651, 2.627978, 18.184666], [3.615812, 4.983317, 18.809391], [5.107915, 7.444502, 19.693565], [3.646828, 1.133525, 20.311253], [5.099288, 3.578065, 20.956561], [3.645337, 5.989768, 21.698897], [5.104291, 8.422391, 22.403552], [3.649025, 1.251303, 0.320296], [5.104366, 3.683659, 1.020565], [3.648453, 6.100221, 1.778802], [5.105901, 8.523969, 2.399789], [3.649556, 2.239152, 3.055136], [5.107985, 4.688475, 3.865986], [3.648981, 7.039906, 4.57542], [5.108942, 0.743914, 5.120996], [5.106038, 6.538649, 17.022232], [3.650098, 2.266362, 15.751981], [5.10806, 4.616264, 15.075738], [3.628493, 7.136027, 14.698074], [5.104234, 0.688706, 13.865033], [3.641633, 3.136713, 13.046804], [5.105397, 5.624579, 12.425663], [3.64723, 8.040713, 11.817666], [5.105597, 1.679336, 10.974834], [3.647768, 4.131993, 10.379358], [5.10744, 6.622332, 9.74125], [3.648707, 9.036822, 8.906033], [5.107896, 2.634716, 8.186174], [3.650222, 5.103365, 7.693866], [5.106739, 7.471495, 7.007803], [3.648975, 3.133695, 5.765961], [6.566997, 8.945115, 17.616959], [8.029343, 2.627978, 18.184666], [6.566997, 4.985384, 18.89838], [8.026079, 7.444502, 19.693565], [6.566997, 1.159159, 20.342901], [8.034706, 3.578065, 20.956561], [6.566997, 5.988195, 21.722106], [8.029703, 8.422391, 22.403552], [6.566997, 1.250031, 0.338614], [8.029628, 3.683659, 1.020565], [6.566997, 6.098583, 1.782993], [8.028093, 8.523969, 2.399789], [6.566997, 2.241202, 3.055142], [8.026008, 4.688475, 3.865986], [6.566997, 7.040105, 4.575482], [8.025052, 0.743914, 5.120996], [8.027955, 6.538649, 17.022232], [6.566997, 2.238445, 15.756486], [8.025934, 4.616264, 15.075738], [6.566997, 7.092793, 14.605591], [8.02976, 0.688706, 13.865033], [6.566997, 3.104512, 13.03133], [8.028597, 5.624579, 12.425663], [6.566997, 8.050565, 11.803263], [8.028397, 1.679336, 10.974834], [6.566997, 4.123421, 10.368436], [8.026554, 6.622332, 9.74125], [6.566997, 9.036181, 8.896972], [8.026098, 2.634716, 8.186174], [6.566997, 5.104074, 7.690115], [8.027254, 7.471495, 7.007803], [6.566997, 3.133691, 5.764878]]}, "relaxed_by_dft_angstrom": {"symbols": ["Au", "Au", "Au", "Au", "Au", "Au", "Au", "Au", "Au", "Au", "Au", "Au", "Au", "Au", "Au", "Au", "Zn", "Au", "Au", "Au", "Au", "Au", "Au", "Au", "Au", "Au", "Au", "Au", "Au", "Au", "Au", "Au", "Au", "Au", "Au", "Au", "Au", "Au", "Au", "Au", "Au", "Au", "Au", "Au", "Au", "Au", "Au", "Au", "Au", "Au", "Au", "Au", "Au", "Au", "Au", "Au", "Au", "Au", "Au", "Au", "Au", "Au", "Au", "Au", "Au", "Au", "Au", "Au", "Au", "Au", "Au", "Au", "Au", "Au", "Au", "Au", "Au", "Au", "Au", "Au", "Au", "Au", "Au", "Au", "Au", "Au", "Au", "Au", "Au", "Au", "Au", "Au", "Au", "Au", "Au", "Au"], "cell": [[8.748961, 0.0, 0.0], [0.0, 8.748961, 0.0], [0.0, 0.874896, 22.723757]], "positions": [[0.760045, 8.885832, 17.54257], [2.192516, 2.585259, 18.195162], [0.771734, 4.993025, 18.803877], [2.192516, 7.410436, 19.614984], [0.738156, 1.130282, 20.323976], [2.192516, 3.577452, 20.944664], [0.740172, 5.98755, 21.700472], [2.192516, 8.40874, 22.386916], [0.735096, 1.251959, 0.321682], [2.192516, 3.683997, 1.014059], [0.736404, 6.099057, 1.783029], [2.192516, 8.528551, 2.385923], [0.735983, 2.240132, 3.051241], [2.192516, 4.686638, 3.863251], [0.73564, 7.03798, 4.574554], [2.192516, 0.737724, 5.114474], [2.192516, 6.59612, 17.020606], [0.736706, 2.270028, 15.758394], [2.192516, 4.696414, 15.206163], [0.759326, 7.143074, 14.707282], [2.192516, 0.714964, 13.851433], [0.743721, 3.133068, 13.045335], [2.192516, 5.623036, 12.463193], [0.736769, 8.038425, 11.820048], [2.192516, 1.681617, 10.979759], [0.737001, 4.12719, 10.373192], [2.192516, 6.618373, 9.748224], [0.735871, 9.037182, 8.908285], [2.192516, 2.636649, 8.187723], [0.734357, 5.103012, 7.68837], [2.192516, 7.474078, 7.010835], [0.736462, 3.127192, 5.763041], [3.624988, 8.885832, 17.54257], [5.100885, 2.627148, 18.19521], [3.613298, 4.993025, 18.803877], [5.108522, 7.443765, 19.696268], [3.646876, 1.130282, 20.323976], [5.097967, 3.57737, 20.956961], [3.64486, 5.98755, 21.700472], [5.105664, 8.415203, 22.409579], [3.649937, 1.251959, 0.321682], [5.10456, 3.686587, 1.021095], [3.648629, 6.099057, 1.783029], [5.106593, 8.525959, 2.396694], [3.649049, 2.240132, 3.051241], [5.108528, 4.687064, 3.8684], [3.649393, 7.03798, 4.574554], [5.109301, 0.741005, 5.113507], [5.114295, 6.543629, 17.02296], [3.648327, 2.270028, 15.758394], [5.101569, 4.62387, 15.069036], [3.625707, 7.143074, 14.707282], [5.105405, 0.691776, 13.871336], [3.641312, 3.133068, 13.045335], [5.105505, 5.62306, 12.415487], [3.648264, 8.038425, 11.820048], [5.105166, 1.679494, 10.97905], [3.648032, 4.12719, 10.373192], [5.107553, 6.622924, 9.736781], [3.649162, 9.037182, 8.908285], [5.107841, 2.634962, 8.184593], [3.650676, 5.103012, 7.68837], [5.106549, 7.477722, 7.007825], [3.64857, 3.127192, 5.763041], [6.566997, 8.953878, 17.621061], [8.033108, 2.627148, 18.19521], [6.566997, 4.982406, 18.902352], [8.025472, 7.443765, 19.696268], [6.566997, 1.152881, 20.3542], [8.036027, 3.57737, 20.956961], [6.566997, 5.983022, 21.723302], [8.02833, 8.415203, 22.409579], [6.566997, 1.253773, 0.338674], [8.029434, 3.686587, 1.021095], [6.566997, 6.099608, 1.788011], [8.027401, 8.525959, 2.396694], [6.566997, 2.244444, 3.053601], [8.025465, 4.687064, 3.8684], [6.566997, 7.037705, 4.577356], [8.024693, 0.741005, 5.113507], [8.019699, 6.543629, 17.02296], [6.566997, 2.254645, 15.764943], [8.032424, 4.62387, 15.069036], [6.566997, 7.095482, 14.597036], [8.028589, 0.691776, 13.871336], [6.566997, 3.108526, 13.034723], [8.028489, 5.62306, 12.415487], [6.566997, 8.052313, 11.803446], [8.028828, 1.679494, 10.97905], [6.566997, 4.11766, 10.364718], [8.026441, 6.622924, 9.736781], [6.566997, 9.038275, 8.903594], [8.026153, 2.634962, 8.184593], [6.566997, 5.105738, 7.687518], [8.027445, 7.477722, 7.007825], [6.566997, 3.128232, 5.765463]]}}, {"cell": "Σ9(221) tilt boundary with one Zn", "site": "in place of one Au, 0.0 Å from site 10, with like sites only 2.92 Å apart, 12 neighbours at 2.73–3.05 Å and the next at 4.06", "energy_from_the_grain_eV": -0.009, "k_mesh": [4, 4, 2], "energy_eV": -1253856.2850052873, "stress_GPa": [[2.1148, -0.0, -0.0], [-0.0, 1.0395, -0.0361], [-0.0, -0.0361, 0.2958]], "total_site_moment_bohr_magnetons": 0.0, "start_made_by": "relaxation in the learned potential PET-OMat", "start_angstrom": {"symbols": ["Au", "Au", "Au", "Au", "Au", "Au", "Au", "Au", "Au", "Au", "Au", "Au", "Au", "Au", "Au", "Au", "Au", "Au", "Au", "Au", "Au", "Au", "Au", "Au", "Au", "Au", "Au", "Au", "Au", "Au", "Au", "Au", "Au", "Au", "Au", "Au", "Au", "Au", "Au", "Au", "Au", "Au", "Au", "Au", "Au", "Au", "Au", "Au", "Au", "Au", "Au", "Au", "Au", "Au", "Au", "Au", "Au", "Au", "Au", "Au", "Au", "Au", "Au", "Au", "Au", "Au", "Au", "Au", "Au", "Au", "Au", "Au", "Au", "Au", "Au", "Au", "Au", "Au", "Au", "Au", "Au", "Au", "Au", "Au", "Au", "Au", "Zn", "Au", "Au", "Au", "Au", "Au", "Au", "Au", "Au", "Au"], "cell": [[8.748961, 0.0, 0.0], [0.0, 8.748961, 0.0], [0.0, 0.874896, 22.723757]], "positions": [[0.731476, 8.957711, 17.619349], [2.192831, 2.659827, 18.175316], [0.733748, 5.008597, 18.879059], [2.189814, 7.45859, 19.695391], [0.734385, 1.166091, 20.349017], [2.191239, 3.593902, 20.96451], [0.733314, 6.005989, 21.722961], [2.19254, 8.43421, 22.416725], [0.734085, 1.266114, 0.342125], [2.192069, 3.695814, 1.031227], [0.733918, 6.108528, 1.790046], [2.192496, 8.535453, 2.40844], [0.734653, 2.246928, 3.065726], [2.192222, 4.695733, 3.87371], [0.734872, 7.048315, 4.576562], [2.192507, 0.748353, 5.131707], [2.192392, 6.576938, 16.993146], [0.726569, 2.247665, 15.751264], [2.198962, 4.595625, 15.09106], [0.730949, 7.072569, 14.56354], [2.191319, 0.668275, 13.855255], [0.730502, 3.101062, 13.021579], [2.152128, 5.589934, 12.41511], [0.712743, 7.99394, 11.81106], [2.188437, 1.668521, 10.970942], [0.712977, 4.130007, 10.390182], [2.197297, 6.614849, 9.733879], [0.732245, 9.022535, 8.90273], [2.190894, 2.624607, 8.186382], [0.73317, 5.099528, 7.698359], [2.193191, 7.467285, 7.007986], [0.734006, 3.139172, 5.769613], [3.650676, 8.957965, 17.635903], [5.108522, 2.659827, 18.175316], [3.650676, 5.010348, 18.884729], [5.111539, 7.45859, 19.695391], [3.650676, 1.170445, 20.352765], [5.110113, 3.593902, 20.96451], [3.650676, 6.005271, 21.722905], [5.108813, 8.43421, 22.416725], [3.650676, 1.267878, 0.342777], [5.109284, 3.695814, 1.031227], [3.650676, 6.107703, 1.790258], [5.108857, 8.535453, 2.40844], [3.650676, 2.247573, 3.064418], [5.109131, 4.695733, 3.87371], [3.650676, 7.047524, 4.576699], [5.108846, 0.748353, 5.131707], [5.108961, 6.576938, 16.993146], [3.650676, 2.216553, 15.745344], [5.102391, 4.595625, 15.09106], [3.650676, 7.058661, 14.569252], [5.110034, 0.668275, 13.855255], [3.650676, 3.091673, 13.02862], [5.149225, 5.589934, 12.41511], [3.650676, 8.027083, 11.796634], [5.112916, 1.668521, 10.970942], [3.650676, 4.120081, 10.375082], [5.104056, 6.614849, 9.733879], [3.650676, 9.032009, 8.908554], [5.110459, 2.624607, 8.186382], [3.650676, 5.094213, 7.696071], [5.108161, 7.467285, 7.007986], [3.650676, 3.13662, 5.766781], [6.569877, 8.957711, 17.619349], [8.025157, 2.653281, 18.186383], [6.567605, 5.008597, 18.879059], [8.025157, 7.454522, 19.682886], [6.566968, 1.166091, 20.349017], [8.025157, 3.5936, 20.966568], [6.568039, 6.005989, 21.722961], [8.025157, 8.43387, 22.412844], [6.567268, 1.266114, 0.342125], [8.025157, 3.695026, 1.032918], [6.567435, 6.108528, 1.790046], [8.025157, 8.535307, 2.408681], [6.5667, 2.246928, 3.065726], [8.025157, 4.696, 3.874219], [6.56648, 7.048315, 4.576562], [8.025157, 0.749916, 5.131747], [8.025157, 6.551925, 16.97759], [6.574784, 2.247665, 15.751264], [8.025157, 4.638769, 14.964513], [6.570404, 7.072569, 14.56354], [8.025157, 0.684155, 13.86789], [6.570851, 3.101062, 13.021579], [8.025157, 5.583871, 12.379927], [6.58861, 7.99394, 11.81106], [8.025157, 1.645353, 10.969469], [6.588376, 4.130007, 10.390182], [8.025157, 6.593494, 9.768673], [6.569108, 9.022535, 8.90273], [8.025157, 2.629983, 8.191116], [6.568183, 5.099528, 7.698359], [8.025157, 7.46568, 7.0075], [6.567347, 3.139172, 5.769613]]}, "relaxed_by_dft_angstrom": {"symbols": ["Au", "Au", "Au", "Au", "Au", "Au", "Au", "Au", "Au", "Au", "Au", "Au", "Au", "Au", "Au", "Au", "Au", "Au", "Au", "Au", "Au", "Au", "Au", "Au", "Au", "Au", "Au", "Au", "Au", "Au", "Au", "Au", "Au", "Au", "Au", "Au", "Au", "Au", "Au", "Au", "Au", "Au", "Au", "Au", "Au", "Au", "Au", "Au", "Au", "Au", "Au", "Au", "Au", "Au", "Au", "Au", "Au", "Au", "Au", "Au", "Au", "Au", "Au", "Au", "Au", "Au", "Au", "Au", "Au", "Au", "Au", "Au", "Au", "Au", "Au", "Au", "Au", "Au", "Au", "Au", "Au", "Au", "Au", "Au", "Au", "Au", "Zn", "Au", "Au", "Au", "Au", "Au", "Au", "Au", "Au", "Au"], "cell": [[8.748961, 0.0, 0.0], [0.0, 8.748961, 0.0], [0.0, 0.874896, 22.723757]], "positions": [[0.731623, 8.959543, 17.620739], [2.19325, 2.658004, 18.178976], [0.733195, 5.006546, 18.88188], [2.190425, 7.458089, 19.69916], [0.734392, 1.162045, 20.354323], [2.190168, 3.592634, 20.96562], [0.732738, 6.003915, 21.724922], [2.192384, 8.432215, 22.417888], [0.733953, 1.270502, 0.340966], [2.192248, 3.699981, 1.032517], [0.734101, 6.109717, 1.793347], [2.192232, 8.537211, 2.401661], [0.734904, 2.248364, 3.063129], [2.192216, 4.69517, 3.874855], [0.733949, 7.04653, 4.576398], [2.19243, 0.744499, 5.125757], [2.193355, 6.574667, 17.001421], [0.723483, 2.259594, 15.753708], [2.198768, 4.603873, 15.085311], [0.734964, 7.087261, 14.575653], [2.190659, 0.67517, 13.85665], [0.729837, 3.105939, 13.019502], [2.150135, 5.590154, 12.411285], [0.711378, 7.985337, 11.819539], [2.18571, 1.664872, 10.969197], [0.712471, 4.125912, 10.390635], [2.195779, 6.611752, 9.732891], [0.731735, 9.020548, 8.901531], [2.192172, 2.618185, 8.181318], [0.733917, 5.094237, 7.701071], [2.193772, 7.465126, 7.005268], [0.734054, 3.133555, 5.767615], [3.650676, 8.959165, 17.635671], [5.108103, 2.658004, 18.178976], [3.650676, 5.008619, 18.890998], [5.110928, 7.458089, 19.69916], [3.650676, 1.1691, 20.35551], [5.111185, 3.592634, 20.96562], [3.650676, 6.003402, 21.72518], [5.108969, 8.432215, 22.417888], [3.650676, 1.272306, 0.340026], [5.109105, 3.699981, 1.032517], [3.650676, 6.1097, 1.791893], [5.109121, 8.537211, 2.401661], [3.650676, 2.247476, 3.060438], [5.109137, 4.69517, 3.874855], [3.650676, 7.047427, 4.573551], [5.108923, 0.744499, 5.125757], [5.107998, 6.574667, 17.001421], [3.650676, 2.225421, 15.749229], [5.102584, 4.603873, 15.085311], [3.650676, 7.069346, 14.576835], [5.110694, 0.67517, 13.85665], [3.650676, 3.092281, 13.027383], [5.151217, 5.590154, 12.411285], [3.650676, 8.025935, 11.799607], [5.115642, 1.664872, 10.969197], [3.650676, 4.112372, 10.369712], [5.105574, 6.611752, 9.732891], [3.650676, 9.025795, 8.910473], [5.109181, 2.618185, 8.181318], [3.650676, 5.091328, 7.69273], [5.10758, 7.465126, 7.005268], [3.650676, 3.132357, 5.762508], [6.569729, 8.959543, 17.620739], [8.025157, 2.649983, 18.192338], [6.568157, 5.006546, 18.88188], [8.025157, 7.452703, 19.684312], [6.56696, 1.162045, 20.354323], [8.025157, 3.591987, 20.967396], [6.568615, 6.003915, 21.724922], [8.025157, 8.42961, 22.415201], [6.567399, 1.270502, 0.340966], [8.025157, 3.699229, 1.034169], [6.567252, 6.109717, 1.793347], [8.025157, 8.537409, 2.402521], [6.566449, 2.248364, 3.063129], [8.025157, 4.69495, 3.875974], [6.567404, 7.04653, 4.576398], [8.025157, 0.744358, 5.126684], [8.025157, 6.54734, 16.979161], [6.57787, 2.259594, 15.753708], [8.025157, 4.662474, 14.929418], [6.566389, 7.087261, 14.575653], [8.025157, 0.690012, 13.868385], [6.571516, 3.105939, 13.019502], [8.025157, 5.587003, 12.357382], [6.589975, 7.985337, 11.819539], [8.025157, 1.639745, 10.971682], [6.588882, 4.125912, 10.390635], [8.025157, 6.591425, 9.772606], [6.569618, 9.020548, 8.901531], [8.025157, 2.627436, 8.189002], [6.567436, 5.094237, 7.701071], [8.025157, 7.461699, 7.010192], [6.567299, 3.133555, 5.767615]]}}, {"cell": "Σ9(221) tilt boundary with one Zn", "site": "in place of one Au, 0.0 Å from site 8, with like sites only 2.91 Å apart, 12 neighbours at 2.83–3.06 Å and the next at 4.04", "energy_from_the_grain_eV": 0.025, "k_mesh": [4, 4, 2], "energy_eV": -1253856.2497920494, "stress_GPa": [[2.1847, -0.0, -0.0], [-0.0, 1.068, -0.0129], [-0.0, -0.0129, 0.3474]], "total_site_moment_bohr_magnetons": 0.0, "start_made_by": "relaxation in the learned potential PET-OMat", "start_angstrom": {"symbols": ["Au", "Au", "Au", "Au", "Au", "Au", "Au", "Au", "Au", "Au", "Au", "Au", "Au", "Au", "Au", "Au", "Au", "Au", "Au", "Au", "Au", "Au", "Au", "Au", "Au", "Au", "Au", "Au", "Au", "Au", "Au", "Au", "Au", "Au", "Au", "Au", "Au", "Au", "Au", "Au", "Au", "Au", "Au", "Au", "Au", "Au", "Au", "Au", "Au", "Au", "Au", "Au", "Au", "Au", "Au", "Au", "Au", "Au", "Au", "Au", "Au", "Au", "Au", "Au", "Au", "Au", "Au", "Au", "Au", "Au", "Au", "Au", "Au", "Au", "Au", "Au", "Au", "Au", "Au", "Au", "Au", "Au", "Au", "Au", "Au", "Au", "Au", "Zn", "Au", "Au", "Au", "Au", "Au", "Au", "Au", "Au"], "cell": [[8.748961, 0.0, 0.0], [0.0, 8.748961, 0.0], [0.0, 0.874896, 22.723757]], "positions": [[0.736073, 8.957519, 17.630131], [2.192516, 2.655604, 18.174449], [0.734145, 5.005388, 18.881178], [2.192516, 7.454609, 19.697599], [0.733829, 1.166734, 20.351692], [2.192516, 3.591488, 20.964883], [0.734179, 6.003121, 21.726305], [2.192516, 8.433394, 22.419935], [0.733793, 1.266784, 0.342092], [2.192516, 3.694686, 1.033583], [0.734766, 6.106902, 1.794267], [2.192516, 8.536819, 2.411231], [0.734581, 2.247809, 3.066937], [2.192516, 4.695139, 3.880614], [0.73191, 7.049273, 4.577251], [2.192516, 0.749454, 5.134962], [2.192516, 6.565541, 16.995268], [0.731526, 2.216953, 15.737154], [2.192516, 4.596702, 15.071461], [0.735367, 7.07684, 14.586531], [2.192516, 0.663136, 13.843654], [0.734505, 3.087717, 13.026964], [2.192516, 5.600405, 12.40182], [0.707901, 8.027765, 11.784984], [2.192516, 1.666062, 10.972049], [0.726853, 4.112303, 10.37342], [2.192516, 6.620151, 9.734061], [0.739353, 9.039865, 8.887583], [2.192516, 2.643544, 8.195226], [0.734515, 5.106691, 7.698795], [2.192516, 7.463493, 7.004464], [0.732465, 3.135661, 5.774173], [3.64896, 8.957519, 17.630131], [5.109848, 2.659313, 18.165204], [3.650888, 5.005388, 18.881178], [5.108195, 7.455009, 19.697395], [3.651204, 1.166734, 20.351692], [5.109529, 3.59239, 20.959438], [3.650854, 6.003121, 21.726305], [5.108897, 8.433124, 22.419566], [3.651239, 1.266784, 0.342092], [5.109172, 3.694295, 1.033243], [3.650266, 6.106902, 1.794267], [5.109176, 8.536591, 2.41008], [3.650452, 2.247809, 3.066937], [5.108664, 4.694436, 3.878127], [3.653123, 7.049273, 4.577251], [5.110466, 0.750307, 5.133952], [5.11217, 6.574479, 16.989608], [3.653506, 2.216953, 15.737154], [5.106306, 4.593841, 15.078103], [3.649666, 7.07684, 14.586531], [5.133708, 0.650969, 13.802479], [3.650528, 3.087717, 13.026964], [5.129477, 5.630756, 12.40175], [3.677132, 8.027765, 11.784984], [5.127922, 1.619835, 10.988756], [3.65818, 4.112303, 10.37342], [5.130348, 6.639147, 9.756876], [3.64568, 9.039865, 8.887583], [5.108207, 2.636825, 8.199186], [3.650518, 5.106691, 7.698795], [5.109247, 7.470043, 7.01046], [3.652567, 3.135661, 5.774173], [6.566997, 8.956795, 17.636959], [8.024146, 2.659313, 18.165204], [6.566997, 5.009061, 18.876179], [8.025798, 7.455009, 19.697395], [6.566997, 1.168186, 20.352127], [8.024465, 3.59239, 20.959438], [6.566997, 6.002677, 21.724549], [8.025097, 8.433124, 22.419566], [6.566997, 1.267905, 0.34207], [8.024822, 3.694295, 1.033243], [6.566997, 6.107127, 1.792647], [8.024818, 8.536591, 2.41008], [6.566997, 2.248371, 3.068982], [8.02533, 4.694436, 3.878127], [6.566997, 7.047202, 4.578328], [8.023527, 0.750307, 5.133952], [8.021824, 6.574479, 16.989608], [6.566997, 2.202547, 15.732577], [8.027688, 4.593841, 15.078103], [6.566997, 7.065101, 14.544554], [8.000286, 0.650969, 13.802479], [6.566997, 3.112906, 13.033064], [8.004517, 5.630756, 12.40175], [6.566997, 8.02019, 11.794685], [8.006072, 1.619835, 10.988756], [6.566997, 4.086579, 10.365118], [8.003645, 6.639147, 9.756876], [6.566997, 9.030354, 8.902816], [8.025787, 2.636825, 8.199186], [6.566997, 5.108007, 7.702757], [8.024747, 7.470043, 7.01046], [6.566997, 3.141079, 5.777598]]}, "relaxed_by_dft_angstrom": {"symbols": ["Au", "Au", "Au", "Au", "Au", "Au", "Au", "Au", "Au", "Au", "Au", "Au", "Au", "Au", "Au", "Au", "Au", "Au", "Au", "Au", "Au", "Au", "Au", "Au", "Au", "Au", "Au", "Au", "Au", "Au", "Au", "Au", "Au", "Au", "Au", "Au", "Au", "Au", "Au", "Au", "Au", "Au", "Au", "Au", "Au", "Au", "Au", "Au", "Au", "Au", "Au", "Au", "Au", "Au", "Au", "Au", "Au", "Au", "Au", "Au", "Au", "Au", "Au", "Au", "Au", "Au", "Au", "Au", "Au", "Au", "Au", "Au", "Au", "Au", "Au", "Au", "Au", "Au", "Au", "Au", "Au", "Au", "Au", "Au", "Au", "Au", "Au", "Zn", "Au", "Au", "Au", "Au", "Au", "Au", "Au", "Au"], "cell": [[8.748961, 0.0, 0.0], [0.0, 8.748961, 0.0], [0.0, 0.874896, 22.723757]], "positions": [[0.736073, 8.957519, 17.630131], [2.192516, 2.655604, 18.174449], [0.734145, 5.005388, 18.881178], [2.192516, 7.454609, 19.697599], [0.733829, 1.166734, 20.351692], [2.192516, 3.591488, 20.964883], [0.734179, 6.003121, 21.726305], [2.192516, 8.433394, 22.419935], [0.733793, 1.266784, 0.342092], [2.192516, 3.694686, 1.033583], [0.734766, 6.106902, 1.794267], [2.192516, 8.536819, 2.411231], [0.734581, 2.247809, 3.066937], [2.192516, 4.695139, 3.880614], [0.73191, 7.049273, 4.577251], [2.192516, 0.749454, 5.134962], [2.192516, 6.565541, 16.995268], [0.731526, 2.216953, 15.737154], [2.192516, 4.596702, 15.071461], [0.735367, 7.07684, 14.586531], [2.192516, 0.663136, 13.843654], [0.734505, 3.087717, 13.026964], [2.192516, 5.600405, 12.40182], [0.707901, 8.027765, 11.784984], [2.192516, 1.666062, 10.972049], [0.726853, 4.112303, 10.37342], [2.192516, 6.620151, 9.734061], [0.739353, 9.039865, 8.887583], [2.192516, 2.643544, 8.195226], [0.734515, 5.106691, 7.698795], [2.192516, 7.463493, 7.004464], [0.732465, 3.135661, 5.774173], [3.64896, 8.957519, 17.630131], [5.109848, 2.659313, 18.165204], [3.650888, 5.005388, 18.881178], [5.108195, 7.455009, 19.697395], [3.651204, 1.166734, 20.351692], [5.109529, 3.59239, 20.959438], [3.650854, 6.003121, 21.726305], [5.108897, 8.433124, 22.419566], [3.651239, 1.266784, 0.342092], [5.109172, 3.694295, 1.033243], [3.650266, 6.106902, 1.794267], [5.109176, 8.536591, 2.41008], [3.650452, 2.247809, 3.066937], [5.108664, 4.694436, 3.878127], [3.653123, 7.049273, 4.577251], [5.110466, 0.750307, 5.133952], [5.11217, 6.574479, 16.989608], [3.653506, 2.216953, 15.737154], [5.106306, 4.593841, 15.078103], [3.649666, 7.07684, 14.586531], [5.133708, 0.650969, 13.802479], [3.650528, 3.087717, 13.026964], [5.129477, 5.630756, 12.40175], [3.677132, 8.027765, 11.784984], [5.127922, 1.619835, 10.988756], [3.65818, 4.112303, 10.37342], [5.130348, 6.639147, 9.756876], [3.64568, 9.039865, 8.887583], [5.108207, 2.636825, 8.199186], [3.650518, 5.106691, 7.698795], [5.109247, 7.470043, 7.01046], [3.652567, 3.135661, 5.774173], [6.566997, 8.956795, 17.636959], [8.024146, 2.659313, 18.165204], [6.566997, 5.009061, 18.876179], [8.025798, 7.455009, 19.697395], [6.566997, 1.168186, 20.352127], [8.024465, 3.59239, 20.959438], [6.566997, 6.002677, 21.724549], [8.025097, 8.433124, 22.419566], [6.566997, 1.267905, 0.34207], [8.024822, 3.694295, 1.033243], [6.566997, 6.107127, 1.792647], [8.024818, 8.536591, 2.41008], [6.566997, 2.248371, 3.068982], [8.02533, 4.694436, 3.878127], [6.566997, 7.047202, 4.578328], [8.023527, 0.750307, 5.133952], [8.021824, 6.574479, 16.989608], [6.566997, 2.202547, 15.732577], [8.027688, 4.593841, 15.078103], [6.566997, 7.065101, 14.544554], [8.000286, 0.650969, 13.802479], [6.566997, 3.112906, 13.033064], [8.004517, 5.630756, 12.40175], [6.566997, 8.02019, 11.794685], [8.006072, 1.619835, 10.988756], [6.566997, 4.086579, 10.365118], [8.003645, 6.639147, 9.756876], [6.566997, 9.030354, 8.902816], [8.025787, 2.636825, 8.199186], [6.566997, 5.108007, 7.702757], [8.024747, 7.470043, 7.01046], [6.566997, 3.141079, 5.777598]]}}, {"cell": "Σ9(221) tilt boundary with one Zn", "site": "interstitial, with like sites only 2.91 Å apart, 8 neighbours at 2.47–2.68 Å and the next at 3.59", "energy_from_the_grain_eV": 0.054, "k_mesh": [4, 4, 2], "energy_eV": -1267019.6479490767, "stress_GPa": [[1.0616, -0.0, -0.0], [-0.0, -0.2119, -0.0916], [-0.0, -0.0916, -1.27]], "total_site_moment_bohr_magnetons": 0.0, "start_made_by": "relaxation in the learned potential PET-OMat", "start_angstrom": {"symbols": ["Au", "Au", "Au", "Au", "Au", "Au", "Au", "Au", "Au", "Au", "Au", "Au", "Au", "Au", "Au", "Au", "Au", "Au", "Au", "Au", "Au", "Au", "Au", "Au", "Au", "Au", "Au", "Au", "Au", "Au", "Au", "Au", "Au", "Au", "Au", "Au", "Au", "Au", "Au", "Au", "Au", "Au", "Au", "Au", "Au", "Au", "Au", "Au", "Au", "Au", "Au", "Au", "Au", "Au", "Au", "Au", "Au", "Au", "Au", "Au", "Au", "Au", "Au", "Au", "Au", "Au", "Au", "Au", "Au", "Au", "Au", "Au", "Au", "Au", "Au", "Au", "Au", "Au", "Au", "Au", "Au", "Au", "Au", "Au", "Au", "Au", "Au", "Au", "Au", "Au", "Au", "Au", "Au", "Au", "Au", "Au", "Zn"], "cell": [[8.748961, 0.0, 0.0], [0.0, 8.748961, 0.0], [0.0, 0.874896, 22.723757]], "positions": [[0.733886, 8.96442, 17.680367], [2.172192, 2.70807, 18.174908], [0.733886, 5.042387, 18.885015], [2.180894, 7.442376, 19.753443], [0.733886, 1.175928, 20.377041], [2.182968, 3.599141, 20.983417], [0.733886, 5.992847, 21.756932], [2.187044, 8.430196, 22.452199], [0.733886, 1.264384, 0.35729], [2.189508, 3.688187, 1.053184], [0.733886, 6.100236, 1.803127], [2.189294, 8.529063, 2.427777], [0.733886, 2.234465, 3.071115], [2.188245, 4.69118, 3.877595], [0.733886, 7.043307, 4.56918], [2.191762, 0.74066, 5.140913], [2.204684, 6.601048, 16.999985], [0.733886, 2.173352, 15.741978], [2.172714, 4.579256, 15.134747], [0.733886, 7.069361, 14.593851], [2.206121, 0.654793, 13.823362], [0.733886, 3.069397, 13.041811], [2.173672, 5.583865, 12.411741], [0.733886, 8.020688, 11.778088], [2.194412, 1.664756, 10.954552], [0.733886, 4.089294, 10.364019], [2.176654, 6.581414, 9.704145], [0.733886, 9.019503, 8.890324], [2.189805, 2.618041, 8.168914], [0.733886, 5.078891, 7.676299], [2.18251, 7.449442, 6.992201], [0.733886, 3.125673, 5.757008], [3.57693, 8.996601, 17.821947], [5.108366, 2.692714, 18.198947], [3.634695, 5.008437, 18.932916], [5.108366, 7.454298, 19.759994], [3.649955, 1.195896, 20.451043], [5.108366, 3.604762, 21.002808], [3.648849, 5.998575, 21.762645], [5.108366, 8.425098, 22.467729], [3.650614, 1.272016, 0.391769], [5.108366, 3.695993, 1.061708], [3.646624, 6.100844, 1.808908], [5.108366, 8.523811, 2.439839], [3.648851, 2.23861, 3.075942], [5.108366, 4.695151, 3.881359], [3.647509, 7.04214, 4.575319], [5.108366, 0.746029, 5.142516], [5.108366, 6.470693, 17.068205], [3.632798, 2.224281, 15.743217], [5.108366, 4.57902, 15.070335], [3.625296, 7.009515, 14.500934], [5.108366, 0.825589, 13.46129], [3.610728, 3.172038, 13.003348], [5.108366, 5.604652, 12.364605], [3.620268, 8.007096, 11.688116], [5.108366, 1.719569, 10.829792], [3.638137, 4.123802, 10.322693], [5.108366, 6.592921, 9.683267], [3.637812, 9.015925, 8.84799], [5.108366, 2.609076, 8.120899], [3.649624, 5.090049, 7.652308], [5.108366, 7.451684, 6.984806], [3.642651, 3.131189, 5.746125], [6.639803, 8.996601, 17.821947], [8.044541, 2.70807, 18.174908], [6.582038, 5.008437, 18.932916], [8.035839, 7.442376, 19.753443], [6.566778, 1.195896, 20.451043], [8.033765, 3.599141, 20.983417], [6.567884, 5.998575, 21.762645], [8.029689, 8.430196, 22.452199], [6.566119, 1.272016, 0.391769], [8.027225, 3.688187, 1.053184], [6.570109, 6.100844, 1.808908], [8.027439, 8.529063, 2.427777], [6.567882, 2.23861, 3.075942], [8.028488, 4.69118, 3.877595], [6.569224, 7.04214, 4.575319], [8.024971, 0.74066, 5.140913], [8.012049, 6.601048, 16.999985], [6.583935, 2.224281, 15.743217], [8.044019, 4.579256, 15.134747], [6.591437, 7.009515, 14.500934], [8.010612, 0.654793, 13.823362], [6.606005, 3.172038, 13.003348], [8.043061, 5.583865, 12.411741], [6.596465, 8.007096, 11.688116], [8.022321, 1.664756, 10.954552], [6.578596, 4.123802, 10.322693], [8.040079, 6.581414, 9.704145], [6.578921, 9.015925, 8.84799], [8.026928, 2.618041, 8.168914], [6.567109, 5.090049, 7.652308], [8.034223, 7.449442, 6.992201], [6.574082, 3.131189, 5.746125], [5.108366, 8.746069, 15.806456]]}, "relaxed_by_dft_angstrom": {"symbols": ["Au", "Au", "Au", "Au", "Au", "Au", "Au", "Au", "Au", "Au", "Au", "Au", "Au", "Au", "Au", "Au", "Au", "Au", "Au", "Au", "Au", "Au", "Au", "Au", "Au", "Au", "Au", "Au", "Au", "Au", "Au", "Au", "Au", "Au", "Au", "Au", "Au", "Au", "Au", "Au", "Au", "Au", "Au", "Au", "Au", "Au", "Au", "Au", "Au", "Au", "Au", "Au", "Au", "Au", "Au", "Au", "Au", "Au", "Au", "Au", "Au", "Au", "Au", "Au", "Au", "Au", "Au", "Au", "Au", "Au", "Au", "Au", "Au", "Au", "Au", "Au", "Au", "Au", "Au", "Au", "Au", "Au", "Au", "Au", "Au", "Au", "Au", "Au", "Au", "Au", "Au", "Au", "Au", "Au", "Au", "Au", "Zn"], "cell": [[8.748961, 0.0, 0.0], [0.0, 8.748961, 0.0], [0.0, 0.874896, 22.723757]], "positions": [[0.733886, 8.970106, 17.67891], [2.170804, 2.717824, 18.185166], [0.733886, 5.05203, 18.90168], [2.180798, 7.44602, 19.755379], [0.733886, 1.172287, 20.383266], [2.183975, 3.596472, 20.988731], [0.733886, 5.99362, 21.765131], [2.186879, 8.429241, 22.457702], [0.733886, 1.268876, 0.358295], [2.190745, 3.69268, 1.057678], [0.733886, 6.101745, 1.809214], [2.189842, 8.532312, 2.423895], [0.733886, 2.235819, 3.068785], [2.188653, 4.69092, 3.882943], [0.733886, 7.042576, 4.567262], [2.192684, 0.736998, 5.136651], [2.206281, 6.598071, 16.997619], [0.733886, 2.191394, 15.746864], [2.176448, 4.585889, 15.111026], [0.733886, 7.074253, 14.587657], [2.202489, 0.66057, 13.824925], [0.733886, 3.073321, 13.033307], [2.174494, 5.584946, 12.392112], [0.733886, 8.028421, 11.771495], [2.194723, 1.664282, 10.947386], [0.733886, 4.086346, 10.350974], [2.177921, 6.583141, 9.698099], [0.733886, 9.018655, 8.888868], [2.188881, 2.615339, 8.161607], [0.733886, 5.078017, 7.66694], [2.182829, 7.451197, 6.990112], [0.733886, 3.115713, 5.754053], [3.571129, 9.007027, 17.829207], [5.108366, 2.701884, 18.20301], [3.636269, 5.015347, 18.942263], [5.108366, 7.45832, 19.752717], [3.649179, 1.188099, 20.461118], [5.108366, 3.600388, 21.005085], [3.649069, 5.999785, 21.764495], [5.108366, 8.422506, 22.47171], [3.650479, 1.277603, 0.392268], [5.108366, 3.701326, 1.062432], [3.647764, 6.102704, 1.81443], [5.108366, 8.53015, 2.433668], [3.649731, 2.242443, 3.077348], [5.108366, 4.692811, 3.887003], [3.648204, 7.041922, 4.572872], [5.108366, 0.743586, 5.139111], [5.108366, 6.464109, 17.057222], [3.63161, 2.218837, 15.753801], [5.108366, 4.572337, 15.057564], [3.62451, 7.009819, 14.496516], [5.108366, 0.807978, 13.492149], [3.614312, 3.154265, 13.002363], [5.108366, 5.594837, 12.353813], [3.623459, 8.006172, 11.692964], [5.108366, 1.705794, 10.84213], [3.64031, 4.113229, 10.317039], [5.108366, 6.59075, 9.679524], [3.642404, 9.01743, 8.847648], [5.108366, 2.612576, 8.12506], [3.648733, 5.090477, 7.650111], [5.108366, 7.452219, 6.982239], [3.642715, 3.124424, 5.748415], [6.645604, 9.007027, 17.829207], [8.045929, 2.717824, 18.185166], [6.580464, 5.015347, 18.942263], [8.035935, 7.44602, 19.755379], [6.567554, 1.188099, 20.461118], [8.032758, 3.596472, 20.988731], [6.567664, 5.999785, 21.764495], [8.029854, 8.429241, 22.457702], [6.566253, 1.277603, 0.392268], [8.025988, 3.69268, 1.057678], [6.568969, 6.102704, 1.81443], [8.026891, 8.532312, 2.423895], [6.567001, 2.242443, 3.077348], [8.02808, 4.69092, 3.882943], [6.568529, 7.041922, 4.572872], [8.024049, 0.736998, 5.136651], [8.010452, 6.598071, 16.997619], [6.585123, 2.218837, 15.753801], [8.040285, 4.585889, 15.111026], [6.592222, 7.009819, 14.496516], [8.014243, 0.66057, 13.824925], [6.602421, 3.154265, 13.002363], [8.042239, 5.584946, 12.392112], [6.593274, 8.006172, 11.692964], [8.02201, 1.664282, 10.947386], [6.576423, 4.113229, 10.317039], [8.038811, 6.583141, 9.698099], [6.574328, 9.01743, 8.847648], [8.027852, 2.615339, 8.161607], [6.568, 5.090477, 7.650111], [8.033904, 7.451197, 6.990112], [6.574018, 3.124424, 5.748415], [5.108366, 8.73254, 15.819689]]}}, {"cell": "clean Σ11(113) tilt boundary", "k_mesh": [4, 4, 2], "energy_eV": -1263695.1050534805, "stress_GPa": [[1.6013, 0.0228, -0.0602], [0.0228, 1.009, -0.0839], [-0.0602, -0.0839, 0.1366]], "total_site_moment_bohr_magnetons": 0.0, "start_made_by": "relaxation in the learned potential PET-OMat", "start_angstrom": {"symbols": ["Au", "Au", "Au", "Au", "Au", "Au", "Au", "Au", "Au", "Au", "Au", "Au", "Au", "Au", "Au", "Au", "Au", "Au", "Au", "Au", "Au", "Au", "Au", "Au", "Au", "Au", "Au", "Au", "Au", "Au", "Au", "Au", "Au", "Au", "Au", "Au", "Au", "Au", "Au", "Au", "Au", "Au", "Au", "Au", "Au", "Au", "Au", "Au", "Au", "Au", "Au", "Au", "Au", "Au", "Au", "Au", "Au", "Au", "Au", "Au", "Au", "Au", "Au", "Au", "Au", "Au", "Au", "Au", "Au", "Au", "Au", "Au", "Au", "Au", "Au", "Au", "Au", "Au", "Au", "Au", "Au", "Au", "Au", "Au", "Au", "Au", "Au", "Au", "Au", "Au", "Au", "Au", "Au", "Au", "Au", "Au"], "cell": [[8.748961, 0.0, -0.0], [0.0, 9.672341, 0.0], [-1.45816, 0.322411, 20.203903]], "positions": [[1.474496, 0.889188, 15.903014], [1.472455, 3.501271, 17.052538], [0.012107, 1.27836, 18.371809], [0.009896, 3.880504, 19.562474], [2.925532, 1.340649, 0.649553], [2.923322, 3.942793, 1.840217], [1.462973, 1.719882, 3.159488], [1.460933, 4.331966, 4.309012], [0.013176, 3.117841, 14.535569], [1.46879, 0.89803, 13.159774], [1.469209, 3.515287, 12.022887], [0.009664, 1.307419, 10.686783], [2.925765, 3.913735, 9.525243], [1.46622, 1.705866, 8.18914], [1.466639, 4.323123, 7.052253], [2.922253, 2.103312, 5.676458], [2.932656, 5.725358, 15.903014], [2.930615, 8.337442, 17.052538], [1.470267, 6.114531, 18.371809], [1.468057, 8.716675, 19.562474], [4.383692, 6.17682, 0.649553], [4.381482, 8.778964, 1.840217], [2.921134, 6.556053, 3.159488], [2.919093, 9.168136, 4.309012], [1.471336, 7.954012, 14.535569], [2.92695, 5.734201, 13.159774], [2.927369, 8.351458, 12.022887], [1.467824, 6.143589, 10.686783], [4.383925, 8.749905, 9.525243], [2.92438, 6.542037, 8.18914], [2.924799, 9.159294, 7.052253], [4.380413, 6.939483, 5.676458], [4.390816, 0.889188, 15.903014], [4.388776, 3.501271, 17.052538], [2.928428, 1.27836, 18.371809], [2.926217, 3.880504, 19.562474], [5.841853, 1.340649, 0.649553], [5.839642, 3.942793, 1.840217], [4.379294, 1.719882, 3.159488], [4.377253, 4.331966, 4.309012], [2.929496, 3.117841, 14.535569], [4.38511, 0.89803, 13.159774], [4.385529, 3.515287, 12.022887], [2.925984, 1.307419, 10.686783], [5.842086, 3.913735, 9.525243], [4.382541, 1.705866, 8.18914], [4.382959, 4.323123, 7.052253], [5.838574, 2.103312, 5.676458], [5.848977, 5.725358, 15.903014], [5.846936, 8.337442, 17.052538], [4.386588, 6.114531, 18.371809], [4.384377, 8.716675, 19.562474], [7.300013, 6.17682, 0.649553], [7.297802, 8.778964, 1.840217], [5.837454, 6.556053, 3.159488], [5.835413, 9.168136, 4.309012], [4.387656, 7.954012, 14.535569], [5.84327, 5.734201, 13.159774], [5.843689, 8.351458, 12.022887], [4.384144, 6.143589, 10.686783], [7.300246, 8.749905, 9.525243], [5.840701, 6.542037, 8.18914], [5.84112, 9.159294, 7.052253], [7.296734, 6.939483, 5.676458], [7.307137, 0.889188, 15.903014], [7.305096, 3.501271, 17.052538], [5.844748, 1.27836, 18.371809], [5.842537, 3.880504, 19.562474], [0.009212, 1.340649, 0.649553], [0.007001, 3.942793, 1.840217], [7.295614, 1.719882, 3.159488], [7.293574, 4.331966, 4.309012], [5.845817, 3.117841, 14.535569], [7.301431, 0.89803, 13.159774], [7.30185, 3.515287, 12.022887], [5.842305, 1.307419, 10.686783], [0.009445, 3.913735, 9.525243], [7.298861, 1.705866, 8.18914], [7.29928, 4.323123, 7.052253], [0.005933, 2.103312, 5.676458], [0.016336, 5.725358, 15.903014], [0.014295, 8.337442, 17.052538], [7.302908, 6.114531, 18.371809], [7.300698, 8.716675, 19.562474], [1.467372, 6.17682, 0.649553], [1.465161, 8.778964, 1.840217], [0.004813, 6.556053, 3.159488], [0.002772, 9.168136, 4.309012], [7.303977, 7.954012, 14.535569], [0.010629, 5.734201, 13.159774], [0.011048, 8.351458, 12.022887], [7.300465, 6.143589, 10.686783], [1.467605, 8.749905, 9.525243], [0.00806, 6.542037, 8.18914], [0.008479, 9.159294, 7.052253], [1.464093, 6.939483, 5.676458]]}, "relaxed_by_dft_angstrom": {"symbols": ["Au", "Au", "Au", "Au", "Au", "Au", "Au", "Au", "Au", "Au", "Au", "Au", "Au", "Au", "Au", "Au", "Au", "Au", "Au", "Au", "Au", "Au", "Au", "Au", "Au", "Au", "Au", "Au", "Au", "Au", "Au", "Au", "Au", "Au", "Au", "Au", "Au", "Au", "Au", "Au", "Au", "Au", "Au", "Au", "Au", "Au", "Au", "Au", "Au", "Au", "Au", "Au", "Au", "Au", "Au", "Au", "Au", "Au", "Au", "Au", "Au", "Au", "Au", "Au", "Au", "Au", "Au", "Au", "Au", "Au", "Au", "Au", "Au", "Au", "Au", "Au", "Au", "Au", "Au", "Au", "Au", "Au", "Au", "Au", "Au", "Au", "Au", "Au", "Au", "Au", "Au", "Au", "Au", "Au", "Au", "Au"], "cell": [[8.748961, 0.0, 0.0], [0.0, 9.672341, 0.0], [-1.45816, 0.322411, 20.203903]], "positions": [[1.462733, 0.82337, 15.901835], [1.465332, 3.448402, 17.048125], [0.008065, 1.247848, 18.374719], [0.009498, 3.867455, 19.557189], [2.92593, 1.353698, 0.654838], [2.927363, 3.973306, 1.837307], [1.470097, 1.772751, 3.163901], [1.472696, 4.397784, 4.310191], [0.010022, 3.039723, 14.536268], [1.473554, 0.843399, 13.15572], [1.470501, 3.47619, 12.028495], [0.010741, 1.298794, 10.679949], [2.924688, 3.92236, 9.532078], [1.464928, 1.744964, 8.183531], [1.461875, 4.377754, 7.056307], [2.925407, 2.181431, 5.675758], [2.920893, 5.65954, 15.901835], [2.923492, 8.284573, 17.048125], [1.466226, 6.084018, 18.374719], [1.467659, 8.703626, 19.557189], [4.384091, 6.189869, 0.654838], [4.385524, 8.809476, 1.837307], [2.928257, 6.608922, 3.163901], [2.930856, 9.233954, 4.310191], [1.468182, 7.875893, 14.536268], [2.931714, 5.67957, 13.15572], [2.928662, 8.31236, 12.028495], [1.468901, 6.134964, 10.679949], [4.382848, 8.75853, 9.532078], [2.923088, 6.581134, 8.183531], [2.920035, 9.213925, 7.056307], [4.383567, 7.017601, 5.675758], [4.379053, 0.82337, 15.901835], [4.381652, 3.448402, 17.048125], [2.924386, 1.247848, 18.374719], [2.925819, 3.867455, 19.557189], [5.842251, 1.353698, 0.654838], [5.843684, 3.973306, 1.837307], [4.386417, 1.772751, 3.163901], [4.389017, 4.397784, 4.310191], [2.926343, 3.039723, 14.536268], [4.389874, 0.843399, 13.15572], [4.386822, 3.47619, 12.028495], [2.927061, 1.298794, 10.679949], [5.841008, 3.92236, 9.532078], [4.381248, 1.744964, 8.183531], [4.378195, 4.377754, 7.056307], [5.841727, 2.181431, 5.675758], [5.837213, 5.65954, 15.901835], [5.839812, 8.284573, 17.048125], [4.382546, 6.084018, 18.374719], [4.383979, 8.703626, 19.557189], [7.300411, 6.189869, 0.654838], [7.301844, 8.809476, 1.837307], [5.844578, 6.608922, 3.163901], [5.847177, 9.233954, 4.310191], [4.384503, 7.875893, 14.536268], [5.848035, 5.67957, 13.15572], [5.844982, 8.31236, 12.028495], [4.385221, 6.134964, 10.679949], [7.299168, 8.75853, 9.532078], [5.839408, 6.581134, 8.183531], [5.836355, 9.213925, 7.056307], [7.299887, 7.017601, 5.675758], [7.295373, 0.82337, 15.901835], [7.297973, 3.448402, 17.048125], [5.840706, 1.247848, 18.374719], [5.842139, 3.867455, 19.557189], [0.00961, 1.353698, 0.654838], [0.011043, 3.973306, 1.837307], [7.302738, 1.772751, 3.163901], [7.305337, 4.397784, 4.310191], [5.842663, 3.039723, 14.536268], [7.306195, 0.843399, 13.15572], [7.303142, 3.47619, 12.028495], [5.843382, 1.298794, 10.679949], [0.008368, 3.92236, 9.532078], [7.297568, 1.744964, 8.183531], [7.294516, 4.377754, 7.056307], [0.009086, 2.181431, 5.675758], [0.004572, 5.65954, 15.901835], [0.007172, 8.284573, 17.048125], [7.298866, 6.084018, 18.374719], [7.300299, 8.703626, 19.557189], [1.46777, 6.189869, 0.654838], [1.469203, 8.809476, 1.837307], [0.011937, 6.608922, 3.163901], [0.014536, 9.233954, 4.310191], [7.300823, 7.875893, 14.536268], [0.015394, 5.67957, 13.15572], [0.012341, 8.31236, 12.028495], [7.301542, 6.134964, 10.679949], [1.466528, 8.75853, 9.532078], [0.006767, 6.581134, 8.183531], [0.003715, 9.213925, 7.056307], [1.467247, 7.017601, 5.675758]]}}, {"cell": "Σ11(113) tilt boundary with one Zn", "site": "in place of one Au, 0.0 Å from site 1, with like sites only 2.75 Å apart, 11 neighbours at 2.63–2.99 Å and the next at 3.98", "energy_from_the_grain_eV": -0.062, "k_mesh": [4, 4, 2], "energy_eV": -1253857.7926669389, "stress_GPa": [[1.9166, 0.0248, -0.0541], [0.0248, 1.2933, -0.0437], [-0.0541, -0.0437, 0.4144]], "total_site_moment_bohr_magnetons": 0.0, "start_made_by": "relaxation in the learned potential PET-OMat", "start_angstrom": {"symbols": ["Au", "Au", "Au", "Au", "Au", "Au", "Au", "Au", "Au", "Au", "Au", "Au", "Au", "Au", "Au", "Au", "Au", "Au", "Au", "Au", "Au", "Au", "Au", "Au", "Au", "Au", "Au", "Au", "Au", "Au", "Au", "Au", "Au", "Au", "Au", "Au", "Au", "Au", "Au", "Au", "Au", "Au", "Au", "Au", "Au", "Au", "Zn", "Au", "Au", "Au", "Au", "Au", "Au", "Au", "Au", "Au", "Au", "Au", "Au", "Au", "Au", "Au", "Au", "Au", "Au", "Au", "Au", "Au", "Au", "Au", "Au", "Au", "Au", "Au", "Au", "Au", "Au", "Au", "Au", "Au", "Au", "Au", "Au", "Au", "Au", "Au", "Au", "Au", "Au", "Au", "Au", "Au", "Au", "Au", "Au", "Au"], "cell": [[8.748961, 0.0, 0.0], [0.0, 9.672341, 0.0], [-1.45816, 0.322411, 20.203903]], "positions": [[1.465374, 0.817659, 15.904473], [1.464742, 3.446238, 17.057665], [0.009979, 1.251027, 18.379743], [0.01093, 3.8753, 19.565856], [2.925218, 1.372131, 0.664735], [2.941659, 3.991511, 1.87369], [1.469857, 1.79844, 3.170515], [1.467357, 4.42701, 4.307837], [0.009696, 3.029756, 14.543018], [1.472741, 0.835246, 13.155501], [1.47618, 3.46667, 12.02529], [0.013899, 1.297556, 10.686476], [2.94116, 3.920604, 9.49182], [1.461672, 1.732578, 8.19015], [1.501555, 4.374701, 7.046458], [2.926575, 2.210866, 5.69764], [2.916968, 5.653107, 15.903824], [2.924677, 8.281183, 17.051736], [1.46732, 6.086534, 18.380774], [1.470858, 8.712239, 19.56371], [4.383716, 6.200747, 0.668198], [4.38443, 8.830845, 1.847992], [2.939612, 6.619028, 3.179178], [2.929665, 9.260393, 4.318034], [1.467841, 7.867182, 14.537258], [2.933891, 5.669335, 13.154459], [2.930202, 8.304609, 12.026511], [1.476062, 6.117382, 10.672206], [4.387056, 8.74676, 9.529265], [2.945126, 6.547721, 8.155567], [2.932859, 9.22167, 7.070267], [4.385818, 7.026179, 5.691391], [4.380536, 0.8173, 15.904252], [4.379298, 3.445563, 17.053997], [2.92556, 1.25327, 18.38141], [2.925809, 3.876866, 19.575555], [5.840403, 1.372556, 0.664745], [5.828606, 3.99178, 1.873208], [4.384922, 1.815045, 3.181466], [4.386732, 4.420191, 4.481884], [2.925639, 3.032747, 14.536306], [4.38899, 0.836854, 13.155604], [4.389126, 3.466837, 12.014381], [2.935521, 1.293293, 10.672693], [5.833483, 3.921511, 9.49294], [4.385606, 1.802114, 8.15933], [4.38279, 4.393014, 7.12419], [5.840393, 2.21705, 5.69792], [5.833154, 5.653214, 15.903599], [5.84064, 8.279633, 17.053759], [4.381197, 6.086744, 18.380469], [4.383762, 8.712394, 19.56433], [7.293549, 6.200173, 0.66346], [7.296708, 8.828878, 1.844188], [5.834265, 6.62049, 3.179374], [5.84094, 9.262562, 4.317556], [4.384568, 7.867632, 14.536232], [5.852407, 5.669711, 13.153589], [5.846652, 8.304606, 12.02594], [4.388587, 6.125242, 10.683599], [7.303938, 8.744435, 9.53662], [5.825294, 6.549063, 8.156168], [5.834597, 9.223597, 7.069085], [7.307679, 7.043325, 5.67199], [7.296123, 0.815772, 15.904698], [7.294215, 3.444423, 17.04804], [5.8415, 1.250858, 18.37958], [5.83992, 3.875937, 19.564962], [0.008137, 1.36706, 0.659353], [0.010301, 3.993798, 1.836354], [7.300477, 1.798906, 3.171505], [7.308209, 4.428359, 4.307659], [5.838036, 3.032473, 14.532155], [7.305086, 0.835566, 13.155646], [7.303327, 3.468119, 12.024972], [5.841759, 1.293641, 10.672371], [0.012999, 3.914665, 9.522144], [7.309668, 1.733817, 8.188974], [7.261676, 4.376668, 7.046836], [0.010092, 2.206386, 5.681601], [-0.000157, 5.653229, 15.904027], [0.007875, 8.280588, 17.052992], [7.299262, 6.084516, 18.382675], [7.302123, 8.709136, 19.565415], [1.474606, 6.199999, 0.66451], [1.47252, 8.828493, 1.844267], [0.012341, 6.641938, 3.156471], [0.010887, 9.266454, 4.316379], [7.300145, 7.867038, 14.536935], [0.018786, 5.666646, 13.15416], [0.014266, 8.297736, 12.028164], [7.303241, 6.119102, 10.671179], [1.469907, 8.743395, 9.537087], [0.011669, 6.561601, 8.177794], [0.009074, 9.207435, 7.06446], [1.462175, 7.041949, 5.671597]]}, "relaxed_by_dft_angstrom": {"symbols": ["Au", "Au", "Au", "Au", "Au", "Au", "Au", "Au", "Au", "Au", "Au", "Au", "Au", "Au", "Au", "Au", "Au", "Au", "Au", "Au", "Au", "Au", "Au", "Au", "Au", "Au", "Au", "Au", "Au", "Au", "Au", "Au", "Au", "Au", "Au", "Au", "Au", "Au", "Au", "Au", "Au", "Au", "Au", "Au", "Au", "Au", "Zn", "Au", "Au", "Au", "Au", "Au", "Au", "Au", "Au", "Au", "Au", "Au", "Au", "Au", "Au", "Au", "Au", "Au", "Au", "Au", "Au", "Au", "Au", "Au", "Au", "Au", "Au", "Au", "Au", "Au", "Au", "Au", "Au", "Au", "Au", "Au", "Au", "Au", "Au", "Au", "Au", "Au", "Au", "Au", "Au", "Au", "Au", "Au", "Au", "Au"], "cell": [[8.748961, 0.0, 0.0], [0.0, 9.672341, 0.0], [-1.45816, 0.322411, 20.203903]], "positions": [[1.46504, 0.81746, 15.904623], [1.465607, 3.444811, 17.055618], [0.008138, 1.248974, 18.38137], [0.009274, 3.875284, 19.567268], [2.925506, 1.372893, 0.66486], [2.940613, 3.995375, 1.870934], [1.471972, 1.797196, 3.170775], [1.472767, 4.426894, 4.312648], [0.011319, 3.03216, 14.540365], [1.474128, 0.836908, 13.155114], [1.477276, 3.468871, 12.01819], [0.012866, 1.296038, 10.686156], [2.943995, 3.932813, 9.481094], [1.462554, 1.733839, 8.188743], [1.497527, 4.373133, 7.050878], [2.928341, 2.213238, 5.698984], [2.920961, 5.652689, 15.905411], [2.924249, 8.281622, 17.053106], [1.46459, 6.08662, 18.378053], [1.468034, 8.711826, 19.566981], [4.384047, 6.201608, 0.660608], [4.385141, 8.830872, 1.848432], [2.941231, 6.619519, 3.175045], [2.933402, 9.261657, 4.319218], [1.468882, 7.867801, 14.536433], [2.93231, 5.668731, 13.156986], [2.928009, 8.30732, 12.026325], [1.475548, 6.124676, 10.673717], [4.385212, 8.748428, 9.531048], [2.952352, 6.538281, 8.153364], [2.935384, 9.215548, 7.071525], [4.385757, 7.017932, 5.688918], [4.379929, 0.817973, 15.902691], [4.380589, 3.444027, 17.055266], [2.923607, 1.25324, 18.381179], [2.924486, 3.877581, 19.573794], [5.841012, 1.372938, 0.665304], [5.828448, 3.995134, 1.874205], [4.385294, 1.816738, 3.180756], [4.388021, 4.424923, 4.483301], [2.927303, 3.035788, 14.532453], [4.390543, 0.837119, 13.152493], [4.389462, 3.468642, 12.008844], [2.933446, 1.301929, 10.668366], [5.828207, 3.931298, 9.484175], [4.384611, 1.805034, 8.152687], [4.384876, 4.387483, 7.109538], [5.842241, 2.21054, 5.699173], [5.837355, 5.651967, 15.906918], [5.839566, 8.280976, 17.054231], [4.381738, 6.086359, 18.379395], [4.3816, 8.712682, 19.566654], [7.295928, 6.198525, 0.663818], [7.297523, 8.825077, 1.846609], [5.832194, 6.618798, 3.176183], [5.840706, 9.261226, 4.319633], [4.386179, 7.868772, 14.535367], [5.852546, 5.668049, 13.157791], [5.848411, 8.306731, 12.026473], [4.387661, 6.130924, 10.692651], [7.298917, 8.746861, 9.534368], [5.817543, 6.540178, 8.156424], [5.832009, 9.215696, 7.072004], [7.305959, 7.041134, 5.67502], [7.295346, 0.816513, 15.905614], [7.296729, 3.442121, 17.054434], [5.838724, 1.249473, 18.380983], [5.838385, 3.87535, 19.569494], [0.008703, 1.364451, 0.659496], [0.010936, 3.988691, 1.841314], [7.299336, 1.796488, 3.170574], [7.306954, 4.425607, 4.31326], [5.842347, 3.034037, 14.534044], [7.306618, 0.836515, 13.155969], [7.300915, 3.467841, 12.020433], [5.840611, 1.299473, 10.668582], [0.011044, 3.919059, 9.526712], [7.307042, 1.733899, 8.189712], [7.264009, 4.373484, 7.050979], [0.010613, 2.199972, 5.680053], [0.002574, 5.65272, 15.904681], [0.007624, 8.281666, 17.053733], [7.298096, 6.084553, 18.381857], [7.299034, 8.706922, 19.567599], [1.471392, 6.199352, 0.663375], [1.472147, 8.825749, 1.846546], [0.011783, 6.634926, 3.162011], [0.012727, 9.263354, 4.315774], [7.30219, 7.867551, 14.537121], [0.018916, 5.665411, 13.15397], [0.013881, 8.3009, 12.02581], [7.299929, 6.123064, 10.67577], [1.473438, 8.747717, 9.533089], [0.010024, 6.566167, 8.183283], [0.008973, 9.205632, 7.065235], [1.465307, 7.041585, 5.673983]]}}, {"cell": "Σ11(113) tilt boundary with one Zn", "site": "in place of one Au, 0.0 Å from site 2, with like sites only 2.92 Å apart, 12 neighbours at 2.77–2.99 Å and the next at 4.10", "energy_from_the_grain_eV": -0.017, "k_mesh": [4, 4, 2], "energy_eV": -1253857.7478429023, "stress_GPa": [[1.9432, 0.0257, -0.0532], [0.0257, 1.2456, -0.0505], [-0.0532, -0.0505, 0.4057]], "total_site_moment_bohr_magnetons": 0.0, "start_made_by": "relaxation in the learned potential PET-OMat", "start_angstrom": {"symbols": ["Au", "Au", "Au", "Au", "Au", "Au", "Au", "Au", "Au", "Au", "Au", "Au", "Au", "Au", "Au", "Au", "Au", "Au", "Au", "Au", "Au", "Au", "Au", "Au", "Au", "Au", "Au", "Au", "Au", "Au", "Au", "Au", "Au", "Au", "Au", "Au", "Au", "Au", "Au", "Au", "Au", "Au", "Au", "Au", "Au", "Au", "Au", "Au", "Au", "Au", "Au", "Au", "Au", "Au", "Au", "Au", "Au", "Au", "Zn", "Au", "Au", "Au", "Au", "Au", "Au", "Au", "Au", "Au", "Au", "Au", "Au", "Au", "Au", "Au", "Au", "Au", "Au", "Au", "Au", "Au", "Au", "Au", "Au", "Au", "Au", "Au", "Au", "Au", "Au", "Au", "Au", "Au", "Au", "Au", "Au", "Au"], "cell": [[8.748961, 0.0, 0.0], [0.0, 9.672341, 0.0], [-1.45816, 0.322411, 20.203903]], "positions": [[1.464884, 0.811837, 15.898999], [1.463198, 3.440654, 17.052778], [0.007196, 1.246257, 18.374377], [0.006804, 3.871239, 19.560448], [2.922945, 1.361452, 0.65736], [2.925598, 3.984039, 1.842862], [1.466268, 1.785471, 3.171123], [1.471906, 4.411032, 4.319634], [0.011837, 3.016661, 14.539704], [1.473797, 0.808897, 13.150665], [1.475999, 3.45633, 12.03734], [0.019613, 1.310304, 10.681995], [2.93228, 3.938386, 9.546685], [1.471398, 1.759708, 8.184884], [1.464929, 4.399164, 7.069082], [2.926014, 2.196948, 5.684815], [2.916162, 5.653416, 15.905703], [2.922604, 8.278975, 17.048395], [1.46614, 6.08462, 18.377296], [1.469051, 8.71013, 19.566313], [4.383235, 6.198212, 0.657762], [4.384674, 8.820454, 1.845804], [2.926029, 6.622364, 3.172672], [2.92313, 9.247829, 4.32093], [1.467134, 7.858974, 14.528839], [2.933325, 5.655176, 13.162722], [2.968672, 8.294359, 12.028895], [1.474307, 6.143002, 10.693268], [4.409848, 8.769811, 9.574703], [2.930179, 6.600236, 8.20209], [2.928061, 9.229252, 7.072006], [4.381736, 7.035016, 5.683957], [4.377491, 0.806742, 15.893287], [4.379146, 3.437036, 17.044829], [2.926668, 1.246141, 18.374145], [2.925492, 3.871545, 19.560242], [5.840314, 1.361072, 0.656299], [5.843367, 3.984814, 1.84105], [4.381913, 1.786842, 3.168626], [4.388033, 4.41339, 4.317446], [2.92581, 3.016542, 14.538697], [4.414912, 0.791507, 13.133774], [4.403814, 3.474149, 12.050239], [2.92776, 1.311667, 10.682146], [5.847435, 3.944057, 9.545688], [4.388138, 1.76282, 8.196106], [4.379549, 4.393162, 7.066811], [5.840346, 2.199054, 5.68299], [5.831986, 5.637554, 15.885403], [5.841118, 8.271163, 17.041279], [4.383824, 6.082791, 18.369851], [4.385898, 8.705881, 19.557122], [7.300136, 6.197747, 0.655339], [7.298601, 8.820267, 1.843741], [5.843969, 6.624271, 3.168425], [5.840138, 9.249739, 4.323692], [4.398505, 7.869515, 14.509872], [5.854152, 5.753187, 13.132425], [5.847037, 8.322289, 12.038406], [4.405205, 6.159937, 10.695539], [7.281976, 8.768488, 9.572696], [5.842737, 6.598187, 8.177223], [5.843993, 9.236175, 7.072263], [7.302773, 7.034419, 5.683293], [7.300342, 0.806836, 15.893233], [7.295979, 3.436897, 17.04558], [5.841801, 1.243482, 18.370123], [5.840866, 3.86981, 19.556429], [0.006348, 1.361004, 0.657606], [0.009171, 3.984899, 1.842864], [7.298551, 1.786388, 3.169782], [7.303292, 4.413515, 4.317123], [5.842755, 3.016197, 14.535323], [7.282024, 0.791987, 13.13478], [7.298092, 3.475269, 12.051192], [5.848651, 1.297903, 10.69118], [0.0138, 3.936894, 9.545761], [7.30323, 1.763474, 8.195563], [7.299219, 4.39352, 7.066], [0.00758, 2.197317, 5.684856], [-0.002441, 5.653347, 15.906221], [0.01061, 8.279081, 17.049449], [7.296205, 6.082149, 18.37111], [7.300267, 8.706292, 19.557564], [1.467616, 6.198583, 0.657125], [1.464729, 8.81996, 1.846398], [0.012445, 6.623026, 3.170822], [0.005846, 9.248664, 4.322041], [7.285078, 7.869575, 14.511109], [0.027986, 5.656121, 13.163257], [-0.025559, 8.294142, 12.029737], [7.292959, 6.159072, 10.694845], [1.471637, 8.767124, 9.548763], [0.007354, 6.599503, 8.202039], [0.011481, 9.22833, 7.072671], [1.467179, 7.032892, 5.692447]]}, "relaxed_by_dft_angstrom": {"symbols": ["Au", "Au", "Au", "Au", "Au", "Au", "Au", "Au", "Au", "Au", "Au", "Au", "Au", "Au", "Au", "Au", "Au", "Au", "Au", "Au", "Au", "Au", "Au", "Au", "Au", "Au", "Au", "Au", "Au", "Au", "Au", "Au", "Au", "Au", "Au", "Au", "Au", "Au", "Au", "Au", "Au", "Au", "Au", "Au", "Au", "Au", "Au", "Au", "Au", "Au", "Au", "Au", "Au", "Au", "Au", "Au", "Au", "Au", "Zn", "Au", "Au", "Au", "Au", "Au", "Au", "Au", "Au", "Au", "Au", "Au", "Au", "Au", "Au", "Au", "Au", "Au", "Au", "Au", "Au", "Au", "Au", "Au", "Au", "Au", "Au", "Au", "Au", "Au", "Au", "Au", "Au", "Au", "Au", "Au", "Au", "Au"], "cell": [[8.748961, 0.0, 0.0], [0.0, 9.672341, 0.0], [-1.45816, 0.322411, 20.203903]], "positions": [[1.464627, 0.813346, 15.899391], [1.46434, 3.439899, 17.049228], [0.006125, 1.244389, 18.373519], [0.005918, 3.869383, 19.56057], [2.923946, 1.358526, 0.654467], [2.924891, 3.982081, 1.844422], [1.468344, 1.787564, 3.169547], [1.470443, 4.415882, 4.321352], [0.01197, 3.02287, 14.533198], [1.476296, 0.814643, 13.152386], [1.473664, 3.461562, 12.034039], [0.017322, 1.307262, 10.686799], [2.931587, 3.9336, 9.545845], [1.468547, 1.753764, 8.188493], [1.467293, 4.394201, 7.07121], [2.927803, 2.194326, 5.684839], [2.921656, 5.654557, 15.905916], [2.923307, 8.277992, 17.050429], [1.46375, 6.080619, 18.375583], [1.465603, 8.704707, 19.565863], [4.38105, 6.19579, 0.658001], [4.386247, 8.820749, 1.845548], [2.925015, 6.626208, 3.171833], [2.93005, 9.252199, 4.318573], [1.470058, 7.867267, 14.530204], [2.930903, 5.661348, 13.162114], [2.968919, 8.295068, 12.027956], [1.472768, 6.140239, 10.690534], [4.411429, 8.764864, 9.580644], [2.931519, 6.597771, 8.201758], [2.926725, 9.226381, 7.071924], [4.383262, 7.036184, 5.684383], [4.374009, 0.814962, 15.892936], [4.38117, 3.440465, 17.047214], [2.924339, 1.244574, 18.37431], [2.923701, 3.869576, 19.560972], [5.841574, 1.359199, 0.653419], [5.84195, 3.985048, 1.8419], [4.385745, 1.789404, 3.166703], [4.387178, 4.417571, 4.318212], [2.928557, 3.022274, 14.533314], [4.424921, 0.781061, 13.131767], [4.400471, 3.474124, 12.048433], [2.927497, 1.306458, 10.68661], [5.844832, 3.941836, 9.543405], [4.385402, 1.757954, 8.198789], [4.379221, 4.389436, 7.066853], [5.843184, 2.200619, 5.684099], [5.83548, 5.6422, 15.881214], [5.840243, 8.274132, 17.04124], [4.383181, 6.080576, 18.370876], [4.382759, 8.701886, 19.559148], [7.299813, 6.193997, 0.655484], [7.299233, 8.820236, 1.843208], [5.843359, 6.627349, 3.168384], [5.846102, 9.25457, 4.326081], [4.402079, 7.878996, 14.512401], [5.850966, 5.759597, 13.128983], [5.848002, 8.314553, 12.052228], [4.405545, 6.161474, 10.696063], [7.278667, 8.76478, 9.582381], [5.844081, 6.593644, 8.178142], [5.841125, 9.23208, 7.078683], [7.304085, 7.035219, 5.68245], [7.303405, 0.815188, 15.893105], [7.296767, 3.440983, 17.045607], [5.839704, 1.240129, 18.367261], [5.839806, 3.865984, 19.558143], [0.007249, 1.358869, 0.653335], [0.009958, 3.98267, 1.843746], [7.300881, 1.789879, 3.166299], [7.302999, 4.417236, 4.318216], [5.844244, 3.019751, 14.531464], [7.277593, 0.783692, 13.131758], [7.295206, 3.475304, 12.048348], [5.846621, 1.303643, 10.691353], [0.008826, 3.934066, 9.546314], [7.301384, 1.756725, 8.199056], [7.304146, 4.388395, 7.06693], [0.010273, 2.194671, 5.684513], [0.001287, 5.655439, 15.905148], [0.007462, 8.278515, 17.049074], [7.293983, 6.080447, 18.369494], [7.297848, 8.702386, 19.558907], [1.466268, 6.195575, 0.657197], [1.465866, 8.821465, 1.84495], [0.012252, 6.625371, 3.168764], [0.010338, 9.252263, 4.319479], [7.28662, 7.881192, 14.510588], [0.022904, 5.661886, 13.161823], [-0.021393, 8.295732, 12.028313], [7.28822, 6.161591, 10.696979], [1.470508, 8.764776, 9.545626], [0.005909, 6.597026, 8.202442], [0.007175, 9.22565, 7.072872], [1.468128, 7.034015, 5.69247]]}}, {"cell": "Σ11(113) tilt boundary with one Zn", "site": "in place of one Au, 0.0 Å from site 3, with like sites only 2.92 Å apart, 12 neighbours at 2.86–3.01 Å and the next at 4.17", "energy_from_the_grain_eV": 0.076, "k_mesh": [4, 4, 2], "energy_eV": -1253857.655764997, "stress_GPa": [[1.9376, 0.0226, -0.0533], [0.0226, 1.1374, -0.0501], [-0.0533, -0.0501, 0.3243]], "total_site_moment_bohr_magnetons": 0.0, "start_made_by": "relaxation in the learned potential PET-OMat", "start_angstrom": {"symbols": ["Au", "Au", "Au", "Au", "Au", "Au", "Au", "Au", "Au", "Au", "Au", "Au", "Au", "Au", "Au", "Au", "Au", "Au", "Au", "Au", "Au", "Au", "Au", "Au", "Au", "Au", "Au", "Au", "Au", "Au", "Au", "Zn", "Au", "Au", "Au", "Au", "Au", "Au", "Au", "Au", "Au", "Au", "Au", "Au", "Au", "Au", "Au", "Au", "Au", "Au", "Au", "Au", "Au", "Au", "Au", "Au", "Au", "Au", "Au", "Au", "Au", "Au", "Au", "Au", "Au", "Au", "Au", "Au", "Au", "Au", "Au", "Au", "Au", "Au", "Au", "Au", "Au", "Au", "Au", "Au", "Au", "Au", "Au", "Au", "Au", "Au", "Au", "Au", "Au", "Au", "Au", "Au", "Au", "Au", "Au", "Au"], "cell": [[8.748961, 0.0, 0.0], [0.0, 9.672341, 0.0], [-1.45816, 0.322411, 20.203903]], "positions": [[1.461699, 0.816399, 15.907653], [1.463388, 3.44257, 17.055765], [0.006554, 1.244713, 18.382416], [0.009612, 3.869535, 19.564741], [2.920685, 1.360156, 0.662433], [2.929461, 3.984275, 1.848969], [1.465637, 1.784627, 3.16725], [1.472757, 4.404717, 4.318816], [0.00825, 3.0334, 14.542166], [1.473291, 0.83936, 13.159794], [1.47477, 3.475306, 12.033836], [0.017274, 1.294347, 10.681812], [2.928948, 3.928616, 9.531677], [1.472658, 1.751857, 8.18997], [1.456638, 4.382169, 7.060818], [2.933041, 2.197992, 5.680909], [2.915823, 5.653557, 15.903939], [2.921954, 8.277618, 17.053989], [1.46817, 6.082318, 18.385053], [1.466904, 8.703245, 19.565586], [4.385113, 6.191814, 0.672666], [4.382077, 8.819721, 1.835975], [2.948801, 6.624573, 3.208209], [2.93338, 9.242833, 4.319211], [1.465551, 7.87119, 14.539171], [2.936526, 5.679365, 13.15416], [2.930027, 8.311065, 12.029261], [1.47278, 6.136083, 10.677171], [4.389267, 8.764511, 9.542669], [2.945443, 6.592401, 8.142865], [2.946314, 9.217485, 7.054142], [4.385903, 7.096068, 5.679289], [4.377532, 0.815836, 15.907315], [4.378744, 3.443452, 17.052917], [2.923747, 1.245176, 18.382498], [2.92673, 3.86847, 19.565462], [5.841091, 1.360595, 0.662292], [5.844268, 3.983979, 1.849506], [4.383378, 1.788714, 3.170095], [4.392088, 4.441847, 4.32939], [2.924887, 3.035376, 14.540703], [4.390937, 0.841804, 13.159161], [4.390743, 3.475542, 12.030958], [2.930641, 1.302047, 10.683399], [5.845082, 3.930038, 9.532106], [4.389683, 1.753575, 8.190545], [4.378257, 4.408875, 7.051942], [5.838147, 2.199135, 5.680776], [5.830506, 5.653282, 15.900749], [5.838827, 8.27747, 17.054938], [4.382286, 6.082272, 18.382194], [4.384421, 8.702825, 19.565582], [7.301082, 6.193875, 0.666037], [7.296066, 8.80899, 1.850992], [5.82699, 6.624364, 3.20799], [5.823338, 9.240752, 4.321229], [4.382644, 7.872171, 14.538978], [5.850593, 5.679075, 13.151868], [5.847882, 8.311407, 12.028384], [4.38748, 6.135096, 10.669417], [7.304075, 8.754662, 9.527884], [5.820359, 6.59395, 8.144845], [5.836791, 9.221343, 7.056202], [7.24896, 7.03976, 5.67886], [7.293711, 0.816102, 15.907274], [7.294733, 3.442724, 17.054338], [5.840428, 1.244504, 18.381355], [5.842262, 3.869587, 19.563397], [0.005525, 1.354661, 0.663763], [0.012296, 3.986214, 1.840846], [7.300378, 1.783386, 3.168428], [7.31273, 4.405209, 4.317977], [5.84095, 3.035352, 14.539827], [7.307821, 0.839099, 13.159459], [7.307386, 3.475933, 12.033211], [5.852354, 1.303034, 10.682759], [0.012793, 3.929092, 9.541634], [7.30779, 1.753733, 8.189618], [7.298505, 4.384396, 7.060171], [0.01174, 2.178217, 5.681117], [0.002316, 5.652941, 15.910246], [0.005275, 8.278927, 17.055576], [7.297842, 6.081863, 18.375545], [7.300335, 8.7013, 19.569737], [1.468751, 6.194055, 0.666866], [1.46672, 8.809307, 1.85009], [0.014115, 6.61736, 3.187935], [0.005643, 9.241063, 4.315359], [7.299606, 7.869522, 14.538728], [0.018903, 5.675924, 13.164008], [0.014589, 8.306845, 12.025674], [7.305138, 6.137247, 10.676169], [1.475694, 8.753469, 9.527348], [0.008715, 6.587148, 8.169492], [0.016201, 9.219256, 7.06103], [1.51808, 7.038498, 5.679467]]}, "relaxed_by_dft_angstrom": {"symbols": ["Au", "Au", "Au", "Au", "Au", "Au", "Au", "Au", "Au", "Au", "Au", "Au", "Au", "Au", "Au", "Au", "Au", "Au", "Au", "Au", "Au", "Au", "Au", "Au", "Au", "Au", "Au", "Au", "Au", "Au", "Au", "Zn", "Au", "Au", "Au", "Au", "Au", "Au", "Au", "Au", "Au", "Au", "Au", "Au", "Au", "Au", "Au", "Au", "Au", "Au", "Au", "Au", "Au", "Au", "Au", "Au", "Au", "Au", "Au", "Au", "Au", "Au", "Au", "Au", "Au", "Au", "Au", "Au", "Au", "Au", "Au", "Au", "Au", "Au", "Au", "Au", "Au", "Au", "Au", "Au", "Au", "Au", "Au", "Au", "Au", "Au", "Au", "Au", "Au", "Au", "Au", "Au", "Au", "Au", "Au", "Au"], "cell": [[8.748961, 0.0, 0.0], [0.0, 9.672341, 0.0], [-1.45816, 0.322411, 20.203903]], "positions": [[1.463426, 0.816313, 15.907282], [1.463889, 3.440678, 17.057181], [0.005131, 1.243536, 18.382746], [0.005854, 3.870765, 19.566612], [2.921977, 1.361944, 0.661922], [2.927859, 3.987759, 1.850676], [1.469348, 1.787609, 3.167763], [1.471826, 4.410998, 4.317398], [0.011262, 3.036774, 14.539852], [1.473406, 0.839948, 13.15846], [1.47289, 3.477528, 12.030958], [0.014204, 1.299913, 10.680653], [2.927848, 3.92968, 9.53297], [1.472564, 1.751186, 8.188378], [1.461064, 4.383389, 7.062246], [2.930639, 2.193032, 5.680601], [2.918351, 5.650904, 15.905831], [2.92254, 8.275693, 17.055195], [1.464566, 6.080623, 18.384432], [1.464463, 8.702373, 19.566848], [4.383554, 6.193725, 0.672176], [4.384202, 8.819526, 1.836186], [2.952452, 6.629231, 3.215663], [2.944853, 9.238493, 4.321681], [1.467995, 7.873119, 14.53997], [2.935581, 5.678762, 13.154971], [2.929588, 8.310459, 12.02991], [1.474302, 6.142526, 10.674754], [4.386395, 8.762267, 9.541245], [2.948903, 6.593668, 8.141113], [2.947472, 9.208158, 7.048861], [4.386917, 7.065067, 5.675602], [4.378717, 0.815449, 15.907437], [4.379987, 3.441121, 17.057572], [2.922224, 1.242714, 18.382117], [2.923074, 3.867208, 19.567666], [5.842046, 1.361046, 0.661051], [5.84201, 3.9871, 1.85046], [4.38473, 1.790419, 3.169551], [4.391229, 4.438664, 4.333482], [2.927924, 3.03574, 14.539562], [4.392156, 0.838583, 13.159159], [4.390082, 3.473602, 12.030937], [2.928125, 1.30246, 10.685249], [5.84436, 3.928519, 9.532737], [4.386405, 1.747054, 8.190476], [4.38067, 4.39494, 7.056756], [5.840914, 2.192762, 5.680228], [5.833408, 5.650596, 15.903136], [5.84008, 8.27662, 17.053308], [4.380559, 6.080469, 18.383254], [4.38341, 8.701891, 19.564725], [7.297345, 6.197429, 0.66817], [7.297541, 8.814304, 1.850325], [5.824235, 6.628826, 3.21348], [5.824793, 9.237465, 4.322854], [4.385869, 7.870428, 14.539418], [5.852222, 5.678192, 13.153653], [5.848164, 8.309522, 12.026999], [4.387796, 6.135201, 10.670943], [7.3008, 8.75992, 9.524994], [5.818124, 6.593813, 8.139387], [5.825752, 9.208943, 7.050256], [7.25161, 7.03459, 5.680671], [7.295557, 0.81662, 15.90702], [7.296151, 3.442013, 17.056685], [5.839765, 1.243259, 18.382122], [5.839974, 3.870072, 19.566578], [0.00761, 1.357754, 0.663583], [0.01008, 3.990424, 1.84263], [7.2993, 1.787146, 3.167589], [7.309818, 4.410596, 4.318113], [5.843452, 3.035491, 14.540363], [7.309308, 0.839071, 13.158048], [7.306924, 3.476118, 12.030435], [5.848949, 1.301268, 10.684184], [0.012242, 3.934357, 9.538438], [7.301607, 1.751584, 8.188254], [7.300386, 4.383972, 7.062875], [0.011211, 2.1839, 5.680837], [0.004848, 5.651033, 15.907847], [0.006493, 8.277531, 17.055382], [7.296137, 6.082473, 18.377127], [7.298153, 8.700708, 19.570025], [1.469615, 6.197475, 0.668707], [1.470389, 8.81384, 1.850551], [0.012993, 6.625654, 3.183942], [0.010618, 9.249368, 4.313817], [7.302616, 7.872994, 14.537967], [0.018013, 5.678387, 13.1597], [0.014754, 8.30837, 12.022954], [7.30098, 6.140925, 10.673624], [1.473864, 8.761077, 9.525251], [0.009868, 6.593249, 8.172527], [0.012071, 9.223586, 7.058521], [1.520846, 7.034055, 5.680197]]}}, {"cell": "clean Σ5(100) twist boundary", "k_mesh": [4, 4, 2], "energy_eV": -1316346.947718376, "stress_GPa": [[1.8846, -0.038, -0.0541], [-0.038, 1.7833, 0.018], [-0.0541, 0.018, 0.1908]], "total_site_moment_bohr_magnetons": 0.0, "start_made_by": "relaxation in the learned potential PET-OMat", "start_angstrom": {"symbols": ["Au", "Au", "Au", "Au", "Au", "Au", "Au", "Au", "Au", "Au", "Au", "Au", "Au", "Au", "Au", "Au", "Au", "Au", "Au", "Au", "Au", "Au", "Au", "Au", "Au", "Au", "Au", "Au", "Au", "Au", "Au", "Au", "Au", "Au", "Au", "Au", "Au", "Au", "Au", "Au", "Au", "Au", "Au", "Au", "Au", "Au", "Au", "Au", "Au", "Au", "Au", "Au", "Au", "Au", "Au", "Au", "Au", "Au", "Au", "Au", "Au", "Au", "Au", "Au", "Au", "Au", "Au", "Au", "Au", "Au", "Au", "Au", "Au", "Au", "Au", "Au", "Au", "Au", "Au", "Au", "Au", "Au", "Au", "Au", "Au", "Au", "Au", "Au", "Au", "Au", "Au", "Au", "Au", "Au", "Au", "Au", "Au", "Au", "Au", "Au"], "cell": [[8.748961, -2.91632, 0.0], [2.91632, 8.748961, 0.0], [1.749792, -0.583264, 21.268301]], "positions": [[10.52832, 2.248546, 17.20622], [4.685574, 2.324675, 16.860195], [4.673985, 5.31329, 17.206249], [7.675675, 2.337467, 17.205697], [10.43812, -0.601266, 17.205359], [11.928068, 3.802462, 19.191777], [6.127068, 3.735578, 19.197805], [9.05504, 0.870618, 19.289798], [3.24663, 0.924336, 19.188972], [3.276237, 3.7679, 19.193999], [0.018773, 0.001207, 0.010574], [10.527249, -0.582976, 21.277035], [10.520151, 2.338549, 21.267928], [2.93247, 2.913242, 0.02152], [2.925372, 5.834768, 0.012413], [1.524553, 1.449329, 2.097671], [10.176384, 1.483891, 2.09545], [10.205991, 4.327455, 2.100476], [4.397581, 4.381173, 1.99965], [7.325553, 1.516214, 2.091643], [2.9243, 3.003246, 4.083229], [3.014501, 5.853057, 4.08409], [5.776946, 2.914324, 4.083752], [8.778636, -0.061499, 4.0832], [8.767047, 2.927117, 4.429254], [2.695462, 1.97962, 14.71824], [10.855504, 3.252784, 14.71735], [4.333188, 4.31359, 14.71738], [6.668658, 2.67314, 14.717902], [9.053063, 0.868845, 15.063404], [4.685056, 2.32728, 12.633801], [4.145741, 6.396571, 12.731822], [9.364015, -1.114792, 12.734627], [8.74641, 2.862464, 12.725794], [11.046468, 1.177823, 12.729601], [9.642631, -3.206745, 10.644724], [9.058894, 0.871101, 10.633778], [2.635133, 2.047729, 10.646564], [10.817488, 3.204062, 10.642885], [4.393726, 4.380691, 10.655671], [8.767564, 2.924512, 8.655648], [2.406153, 4.073968, 8.559848], [4.706211, 2.389328, 8.563655], [4.088606, 6.366584, 8.554822], [9.30688, -1.14478, 8.557627], [10.757159, 3.272172, 6.571209], [4.399557, 4.382946, 6.226045], [6.783963, 2.578652, 6.571547], [9.119432, 0.938202, 6.572069], [2.597117, 1.999008, 6.572098], [4.695679, -0.667775, 17.20622], [10.518215, 5.240995, 16.860195], [7.590305, -0.519351, 17.206249], [1.843034, -0.578853, 17.205697], [7.521799, 5.231375, 17.205359], [6.095427, 0.886142, 19.191777], [9.043388, -2.097063, 19.197805], [6.138719, 6.703259, 19.289798], [9.079271, 3.840657, 19.188972], [9.108878, 6.684221, 19.193999], [5.851414, 2.917528, 0.010574], [7.610928, 5.249665, 21.277035], [4.68751, -0.577771, 21.267928], [8.765111, 5.829563, 0.02152], [5.841692, 0.002127, 0.012413], [7.357194, 4.36565, 2.097671], [4.343743, -1.432429, 2.09545], [4.37335, 1.411135, 2.100476], [7.313901, -1.451468, 1.99965], [4.409232, 7.348855, 2.091643], [8.756941, 5.919566, 4.083229], [5.930821, 0.020416, 4.08409], [11.609587, 5.830644, 4.083752], [5.862316, 5.771142, 4.0832], [2.934406, 0.010796, 4.429254], [8.528103, 4.89594, 14.71824], [5.022863, 0.336463, 14.71735], [7.249509, -1.519051, 14.71738], [9.584978, -3.159501, 14.717902], [6.136743, 6.701486, 15.063404], [10.517697, 5.2436, 12.633801], [7.062061, 0.56393, 12.731822], [6.447695, 4.717849, 12.734627], [2.913769, -0.053857, 12.725794], [5.213827, -1.738497, 12.729601], [6.72631, 2.625896, 10.644724], [6.142574, 6.703742, 10.633778], [8.467774, 4.96405, 10.646564], [4.984847, 0.287742, 10.642885], [7.310047, -1.45195, 10.655671], [2.934923, 0.008191, 8.655648], [5.322473, -1.758673, 8.559848], [10.538852, 5.305648, 8.563655], [7.004926, 0.533943, 8.554822], [6.39056, 4.687861, 8.557627], [4.924518, 0.355851, 6.571209], [7.315878, -1.449695, 6.226045], [3.867642, 8.411293, 6.571547], [6.203112, 6.770843, 6.572069], [8.429758, 4.915328, 6.572098]]}, "relaxed_by_dft_angstrom": {"symbols": ["Au", "Au", "Au", "Au", "Au", "Au", "Au", "Au", "Au", "Au", "Au", "Au", "Au", "Au", "Au", "Au", "Au", "Au", "Au", "Au", "Au", "Au", "Au", "Au", "Au", "Au", "Au", "Au", "Au", "Au", "Au", "Au", "Au", "Au", "Au", "Au", "Au", "Au", "Au", "Au", "Au", "Au", "Au", "Au", "Au", "Au", "Au", "Au", "Au", "Au", "Au", "Au", "Au", "Au", "Au", "Au", "Au", "Au", "Au", "Au", "Au", "Au", "Au", "Au", "Au", "Au", "Au", "Au", "Au", "Au", "Au", "Au", "Au", "Au", "Au", "Au", "Au", "Au", "Au", "Au", "Au", "Au", "Au", "Au", "Au", "Au", "Au", "Au", "Au", "Au", "Au", "Au", "Au", "Au", "Au", "Au", "Au", "Au", "Au", "Au"], "cell": [[8.748961, -2.91632, 0.0], [2.91632, 8.748961, 0.0], [1.749792, -0.583264, 21.268301]], "positions": [[10.526207, 2.264002, 17.208182], [4.684093, 2.327112, 16.847706], [4.674184, 5.304876, 17.207951], [7.659124, 2.337966, 17.210229], [10.451172, -0.59909, 17.207412], [11.932421, 3.810074, 19.191038], [6.125629, 3.748337, 19.205041], [9.05925, 0.8701, 19.289341], [3.245659, 0.915497, 19.188831], [3.271506, 3.769402, 19.191925], [0.018774, 0.001207, 0.010574], [10.532606, -0.584734, 21.27878], [10.524332, 2.340078, 21.271041], [2.928289, 2.911713, 0.018408], [2.920015, 5.836526, 0.010669], [1.5202, 1.441717, 2.098411], [10.181115, 1.48239, 2.097524], [10.206961, 4.336295, 2.100617], [4.393371, 4.381691, 2.000107], [7.326992, 1.503454, 2.084407], [2.926414, 2.98779, 4.081267], [3.001449, 5.850881, 4.082037], [5.793497, 2.913825, 4.07922], [8.778437, -0.053084, 4.081498], [8.768527, 2.92468, 4.441743], [2.686326, 1.989192, 14.716188], [10.850295, 3.246172, 14.715649], [4.344153, 4.324686, 14.715418], [6.682198, 2.663608, 14.71337], [9.05571, 0.869907, 15.075893], [4.681378, 2.329391, 12.634258], [4.146825, 6.405272, 12.732562], [9.359488, -1.122446, 12.734768], [8.755216, 2.871808, 12.718558], [11.051153, 1.176186, 12.731675], [9.642631, -3.206745, 10.644724], [9.061322, 0.867369, 10.63689], [2.629792, 2.049537, 10.64482], [10.822828, 3.202255, 10.644629], [4.391299, 4.384423, 10.652558], [8.771243, 2.922401, 8.655191], [2.401467, 4.075605, 8.557774], [4.697404, 2.379983, 8.570891], [4.093133, 6.374237, 8.554681], [9.305796, -1.153481, 8.556887], [10.766295, 3.262599, 6.573261], [4.396911, 4.381885, 6.213555], [6.770423, 2.588183, 6.576078], [9.108468, 0.927105, 6.574031], [2.602325, 2.005619, 6.5738], [4.693566, -0.652319, 17.208182], [10.516734, 5.243432, 16.847706], [7.590505, -0.527765, 17.207951], [1.826484, -0.578354, 17.210229], [7.534852, 5.233551, 17.207412], [6.09978, 0.893754, 19.191038], [9.041949, -2.084303, 19.205041], [6.142929, 6.702741, 19.289341], [9.0783, 3.831817, 19.188831], [9.104147, 6.685722, 19.191925], [5.851414, 2.917528, 0.010574], [7.616285, 5.247906, 21.27878], [4.691691, -0.576242, 21.271041], [8.760929, 5.828033, 0.018408], [5.836336, 0.003885, 0.010669], [7.352841, 4.358038, 2.098411], [4.348474, -1.433931, 2.097524], [4.374321, 1.419974, 2.100617], [7.309692, -1.450949, 2.000107], [4.410671, 7.336095, 2.084407], [8.759055, 5.90411, 4.081267], [5.917769, 0.018241, 4.082037], [11.626137, 5.830146, 4.07922], [5.862116, 5.779556, 4.081498], [2.935887, 0.008359, 4.441743], [8.518966, 4.905513, 14.716188], [5.017655, 0.329852, 14.715649], [7.260473, -1.507954, 14.715418], [9.598518, -3.169032, 14.71337], [6.139389, 6.702547, 15.075893], [10.514018, 5.245711, 12.634258], [7.063145, 0.572632, 12.732562], [6.443167, 4.710195, 12.734768], [2.922576, -0.044512, 12.718558], [5.218513, -1.740134, 12.731675], [6.72631, 2.625896, 10.644724], [6.145001, 6.700009, 10.63689], [8.462433, 4.965857, 10.64482], [4.990188, 0.285934, 10.644629], [7.307619, -1.448218, 10.652558], [2.938603, 0.00608, 8.655191], [5.317788, -1.757035, 8.557774], [10.530045, 5.296304, 8.570891], [7.009453, 0.541597, 8.554681], [6.389475, 4.67916, 8.556887], [4.933654, 0.346279, 6.573261], [7.313232, -1.450756, 6.213555], [3.854103, 8.420824, 6.576078], [6.192147, 6.759746, 6.574031], [8.434966, 4.92194, 6.5738]]}}, {"cell": "Σ5(100) twist boundary with one Zn", "site": "in place of one Au, 0.2 Å from site 1, with like sites only 2.70 Å apart, 10 neighbours at 2.55–3.16 Å and the next at 3.84", "energy_from_the_grain_eV": -0.131, "k_mesh": [4, 4, 2], "energy_eV": -1306509.698174184, "stress_GPa": [[2.1594, -0.0351, -0.2392], [-0.0351, 2.0535, 0.108], [-0.2392, 0.108, 0.6644]], "total_site_moment_bohr_magnetons": 0.0, "start_made_by": "relaxation in the learned potential PET-OMat", "start_angstrom": {"symbols": ["Au", "Au", "Au", "Au", "Au", "Au", "Au", "Au", "Au", "Au", "Au", "Au", "Au", "Au", "Au", "Au", "Au", "Au", "Au", "Au", "Au", "Au", "Au", "Au", "Au", "Au", "Au", "Au", "Au", "Au", "Au", "Au", "Au", "Au", "Au", "Au", "Au", "Au", "Au", "Au", "Au", "Au", "Au", "Au", "Au", "Au", "Au", "Au", "Au", "Au", "Au", "Au", "Au", "Au", "Au", "Au", "Au", "Au", "Au", "Au", "Au", "Au", "Au", "Au", "Au", "Au", "Au", "Au", "Au", "Au", "Au", "Au", "Au", "Au", "Au", "Zn", "Au", "Au", "Au", "Au", "Au", "Au", "Au", "Au", "Au", "Au", "Au", "Au", "Au", "Au", "Au", "Au", "Au", "Au", "Au", "Au", "Au", "Au", "Au", "Au"], "cell": [[8.748961, -2.91632, 0.0], [2.91632, 8.748961, 0.0], [1.749792, -0.583264, 21.268301]], "positions": [[10.706392, 2.169932, 17.141729], [4.709885, 2.286266, 16.885622], [4.859816, 5.23086, 17.226532], [7.76322, 2.248103, 17.201243], [10.543981, -0.674779, 17.245124], [12.042491, 3.737448, 19.173102], [6.272785, 3.697516, 19.188423], [9.167191, 0.832838, 19.288346], [3.354516, 0.828249, 19.179874], [3.384966, 3.710404, 19.196372], [0.10833, -0.05281, 0.015481], [10.622309, -0.635033, 21.278768], [10.614902, 2.291679, 21.267762], [3.021005, 2.863108, 0.008244], [3.02124, 5.792821, -0.007838], [1.584165, 1.405128, 2.096756], [10.253089, 1.443189, 2.09416], [10.280314, 4.293923, 2.087461], [4.457972, 4.356916, 2.001224], [7.399731, 1.460633, 2.092845], [2.993231, 2.950487, 4.073951], [3.037623, 5.822945, 4.100617], [5.840904, 2.884028, 4.069224], [8.842638, -0.084235, 4.099481], [8.777141, 2.913729, 4.446321], [2.608894, 2.041958, 14.68733], [10.629163, 3.365315, 14.721096], [4.152182, 4.410955, 14.761847], [6.618749, 2.848522, 14.818818], [9.026848, 0.859711, 15.069642], [4.625943, 2.410088, 12.671035], [4.025631, 6.476867, 12.762359], [9.241907, -1.074606, 12.765524], [8.615882, 2.968981, 12.760021], [10.937184, 1.254529, 12.734651], [9.55847, -3.13898, 10.651659], [8.969086, 0.92621, 10.670411], [2.553426, 2.10762, 10.671501], [10.731155, 3.274977, 10.666484], [4.291425, 4.440581, 10.66761], [8.714925, 2.970088, 8.669322], [2.323513, 4.12469, 8.569614], [4.623696, 2.430793, 8.577936], [4.01469, 6.423511, 8.576767], [9.240913, -1.099628, 8.58055], [10.71895, 3.300537, 6.563585], [4.371304, 4.391915, 6.224513], [6.720724, 2.638026, 6.608119], [9.02877, 0.962215, 6.587277], [2.532543, 2.049237, 6.578975], [4.81944, -0.76781, 17.151669], [10.560163, 5.205074, 16.88264], [7.722112, -0.596805, 17.237428], [1.911886, -0.641594, 17.188185], [7.690092, 5.103745, 17.009612], [6.186876, 0.829884, 19.178906], [9.144397, -2.156189, 19.232948], [6.267875, 6.643324, 19.255152], [9.195704, 3.761143, 19.143309], [9.180433, 6.609088, 19.172977], [5.94169, 2.870626, 0.0069], [7.709496, 5.191334, 21.267532], [4.774526, -0.633873, 21.266021], [8.843458, 5.77151, 0.006432], [5.916672, -0.043415, -0.002248], [7.418554, 4.321562, 2.097841], [4.411658, -1.475193, 2.095956], [4.445531, 1.379296, 2.085812], [7.36575, -1.475762, 2.000341], [4.482296, 7.291078, 2.097788], [8.824173, 5.867867, 4.072764], [5.953829, -0.009054, 4.098252], [11.669904, 5.803169, 4.068984], [5.926275, 5.745754, 4.107592], [2.943919, -0.000275, 4.444119], [8.410046, 5.007478, 14.544628], [4.927936, 0.425576, 14.729549], [7.077232, -1.520593, 14.794585], [9.527694, -3.107575, 14.761449], [6.11722, 6.697064, 15.038252], [10.41414, 5.322096, 12.670035], [6.987833, 0.650408, 12.808974], [6.320145, 4.784923, 12.76905], [2.824315, 0.008257, 12.721502], [5.133215, -1.674738, 12.75551], [6.645322, 2.696528, 10.663602], [6.057968, 6.758805, 10.656497], [8.375341, 5.031963, 10.648086], [4.916998, 0.358154, 10.676749], [7.220633, -1.383975, 10.676651], [2.890541, 0.059254, 8.669378], [5.2533, -1.69709, 8.566609], [10.456033, 5.345456, 8.572144], [6.936268, 0.596586, 8.586438], [6.318278, 4.738204, 8.577171], [4.892031, 0.39381, 6.561154], [7.287892, -1.440118, 6.223985], [3.804703, 8.467281, 6.604296], [6.119604, 6.804287, 6.590005], [8.363117, 4.967824, 6.577707]]}, "relaxed_by_dft_angstrom": {"symbols": ["Au", "Au", "Au", "Au", "Au", "Au", "Au", "Au", "Au", "Au", "Au", "Au", "Au", "Au", "Au", "Au", "Au", "Au", "Au", "Au", "Au", "Au", "Au", "Au", "Au", "Au", "Au", "Au", "Au", "Au", "Au", "Au", "Au", "Au", "Au", "Au", "Au", "Au", "Au", "Au", "Au", "Au", "Au", "Au", "Au", "Au", "Au", "Au", "Au", "Au", "Au", "Au", "Au", "Au", "Au", "Au", "Au", "Au", "Au", "Au", "Au", "Au", "Au", "Au", "Au", "Au", "Au", "Au", "Au", "Au", "Au", "Au", "Au", "Au", "Au", "Zn", "Au", "Au", "Au", "Au", "Au", "Au", "Au", "Au", "Au", "Au", "Au", "Au", "Au", "Au", "Au", "Au", "Au", "Au", "Au", "Au", "Au", "Au", "Au", "Au"], "cell": [[8.748961, -2.91632, 0.0], [2.91632, 8.748961, 0.0], [1.749792, -0.583264, 21.268301]], "positions": [[10.686207, 2.177388, 17.145357], [4.724385, 2.292772, 16.876423], [4.840475, 5.246966, 17.227932], [7.757755, 2.263368, 17.19583], [10.539775, -0.66804, 17.241413], [12.030047, 3.742486, 19.175789], [6.261024, 3.701577, 19.187315], [9.161676, 0.836645, 19.284085], [3.350399, 0.835567, 19.17849], [3.381445, 3.714031, 19.194578], [0.109134, -0.055948, 0.010647], [10.62274, -0.636326, 21.271999], [10.609181, 2.291291, 21.267269], [3.021965, 2.860392, 0.009477], [3.016898, 5.791276, -0.004474], [1.587769, 1.401094, 2.097082], [10.256484, 1.439762, 2.089115], [10.279691, 4.291759, 2.087692], [4.463343, 4.350066, 2.000577], [7.400951, 1.458876, 2.092342], [2.991747, 2.953287, 4.073895], [3.037692, 5.822593, 4.099233], [5.838444, 2.878394, 4.070892], [8.843807, -0.082042, 4.09583], [8.782456, 2.914776, 4.447092], [2.617596, 2.0322, 14.694313], [10.653859, 3.376512, 14.720588], [4.167354, 4.395446, 14.761616], [6.628949, 2.815636, 14.791573], [9.027198, 0.867864, 15.063651], [4.619313, 2.411061, 12.663017], [4.035655, 6.467266, 12.764245], [9.247742, -1.070053, 12.768496], [8.626067, 2.969237, 12.76347], [10.935087, 1.255316, 12.743045], [9.553112, -3.140274, 10.661444], [8.966589, 0.929059, 10.668239], [2.549212, 2.109931, 10.67124], [10.728545, 3.276387, 10.673819], [4.294468, 4.441861, 10.671944], [8.710079, 2.973087, 8.670178], [2.319556, 4.127695, 8.576234], [4.620909, 2.432958, 8.574103], [4.014599, 6.425326, 8.583956], [9.239009, -1.099886, 8.579666], [10.723464, 3.300579, 6.568289], [4.372994, 4.394744, 6.22348], [6.725797, 2.633052, 6.603344], [9.037149, 0.963018, 6.586075], [2.535513, 2.049902, 6.579108], [4.811807, -0.759268, 17.15645], [10.560332, 5.214683, 16.884032], [7.715868, -0.579943, 17.225418], [1.911009, -0.634319, 17.189729], [7.676729, 5.120387, 17.002138], [6.184616, 0.833302, 19.17716], [9.136215, -2.150344, 19.225883], [6.26362, 6.643537, 19.258552], [9.181382, 3.776713, 19.138862], [9.180749, 6.618698, 19.173301], [5.94177, 2.870849, 0.003378], [7.705767, 5.192227, 21.269491], [4.774188, -0.634141, 21.266564], [8.84272, 5.770738, 0.00555], [5.920359, -0.041871, 0.000342], [7.419903, 4.31863, 2.101001], [4.419538, -1.479496, 2.092603], [4.445413, 1.374547, 2.087605], [7.376565, -1.483982, 1.99622], [4.485203, 7.289203, 2.099856], [8.82643, 5.868975, 4.075149], [5.95637, -0.013122, 4.095405], [11.671215, 5.800554, 4.071834], [5.927548, 5.74589, 4.105656], [2.948358, -0.003166, 4.447926], [8.426256, 4.984541, 14.563359], [4.934668, 0.416601, 14.722853], [7.0795, -1.531127, 14.787269], [9.531715, -3.106943, 14.755126], [6.116218, 6.691165, 15.045794], [10.408495, 5.325172, 12.672319], [6.986293, 0.640509, 12.79493], [6.336752, 4.782247, 12.784034], [2.828644, 0.007408, 12.721662], [5.125446, -1.688427, 12.765157], [6.642943, 2.692466, 10.663614], [6.056581, 6.757271, 10.662837], [8.372643, 5.030073, 10.651786], [4.913452, 0.356258, 10.67588], [7.219236, -1.384921, 10.677373], [2.881152, 0.061586, 8.673205], [5.243506, -1.695727, 8.573189], [10.453945, 5.349848, 8.574984], [6.934474, 0.594103, 8.581203], [6.314849, 4.733645, 8.577801], [4.892762, 0.390462, 6.562042], [7.293419, -1.436201, 6.223611], [3.808134, 8.46283, 6.604223], [6.122505, 6.800849, 6.592046], [8.367756, 4.968898, 6.580973]]}}, {"cell": "Σ5(100) twist boundary with one Zn", "site": "in place of one Au, 0.1 Å from site 4, with like sites only 2.85 Å apart, 12 neighbours at 2.78–3.15 Å and the next at 4.10", "energy_from_the_grain_eV": -0.073, "k_mesh": [4, 4, 2], "energy_eV": -1306509.6450433282, "stress_GPa": [[2.076, -0.037, -0.0882], [-0.037, 2.0402, 0.0232], [-0.0882, 0.0232, 0.5157]], "total_site_moment_bohr_magnetons": 0.0, "start_made_by": "relaxation in the learned potential PET-OMat", "start_angstrom": {"symbols": ["Au", "Au", "Au", "Au", "Au", "Au", "Au", "Au", "Au", "Au", "Au", "Au", "Au", "Au", "Au", "Au", "Au", "Au", "Au", "Au", "Au", "Au", "Au", "Au", "Au", "Au", "Au", "Au", "Au", "Au", "Au", "Zn", "Au", "Au", "Au", "Au", "Au", "Au", "Au", "Au", "Au", "Au", "Au", "Au", "Au", "Au", "Au", "Au", "Au", "Au", "Au", "Au", "Au", "Au", "Au", "Au", "Au", "Au", "Au", "Au", "Au", "Au", "Au", "Au", "Au", "Au", "Au", "Au", "Au", "Au", "Au", "Au", "Au", "Au", "Au", "Au", "Au", "Au", "Au", "Au", "Au", "Au", "Au", "Au", "Au", "Au", "Au", "Au", "Au", "Au", "Au", "Au", "Au", "Au", "Au", "Au", "Au", "Au", "Au", "Au"], "cell": [[8.748961, -2.91632, 0.0], [2.91632, 8.748961, 0.0], [1.749792, -0.583264, 21.268301]], "positions": [[10.559133, 2.262386, 17.179685], [4.686569, 2.329297, 16.844154], [4.702553, 5.288737, 17.206046], [7.683768, 2.34148, 17.190067], [10.471617, -0.599073, 17.201949], [11.952982, 3.807091, 19.184358], [6.14994, 3.743888, 19.20341], [9.082596, 0.880484, 19.279714], [3.265063, 0.915673, 19.190217], [3.290078, 3.771655, 19.189834], [0.034907, 0.00504, 0.013611], [10.548625, -0.578255, 21.278409], [10.541882, 2.345322, 21.271348], [2.945506, 2.914206, 0.018489], [2.937609, 5.839323, 0.011234], [1.532317, 1.450185, 2.101248], [10.194566, 1.489437, 2.101882], [10.21999, 4.343074, 2.103623], [4.403874, 4.388524, 2.004011], [7.338773, 1.508374, 2.086884], [2.936801, 2.991233, 4.089867], [3.006772, 5.859072, 4.091823], [5.803576, 2.925832, 4.081186], [8.789346, -0.042466, 4.088889], [8.764371, 2.932782, 4.450435], [2.688924, 1.989714, 14.700102], [10.841672, 3.252256, 14.669292], [4.310686, 4.382548, 14.683537], [6.649921, 2.696118, 14.714389], [9.05794, 0.870609, 15.064961], [4.67255, 2.318626, 12.641428], [4.095751, 6.413019, 12.753177], [9.349672, -1.125555, 12.746315], [8.713065, 2.880241, 12.716305], [11.040481, 1.186997, 12.722829], [9.636278, -3.225713, 10.669367], [9.048127, 0.871922, 10.643417], [2.619164, 2.03674, 10.667386], [10.829189, 3.209482, 10.669947], [4.36635, 4.41055, 10.702418], [8.75708, 2.930255, 8.669256], [2.387517, 4.07265, 8.581128], [4.683031, 2.381843, 8.58891], [4.07589, 6.366672, 8.548732], [9.296874, -1.150536, 8.564354], [10.751868, 3.265259, 6.579858], [4.391115, 4.385122, 6.222603], [6.750047, 2.589818, 6.590085], [9.09377, 0.936933, 6.587372], [2.597598, 2.013244, 6.586315], [4.7162, -0.649573, 17.213112], [10.527966, 5.235263, 16.838572], [7.615157, -0.525646, 17.20772], [1.844442, -0.577965, 17.209549], [7.557888, 5.237869, 17.210995], [6.124742, 0.896529, 19.190937], [9.064364, -2.084135, 19.203959], [6.16082, 6.702856, 19.291013], [9.103803, 3.830209, 19.177461], [9.127368, 6.6875, 19.192988], [5.871525, 2.924133, 0.0103], [7.635607, 5.250915, 21.279604], [4.709806, -0.573332, 21.274113], [8.778696, 5.830984, 0.016994], [5.857097, 0.009567, 0.008012], [7.367391, 4.366398, 2.101953], [4.362838, -1.426583, 2.103152], [4.388298, 1.42633, 2.102734], [7.319835, -1.443151, 2.00531], [4.423787, 7.341565, 2.08984], [8.768463, 5.910571, 4.091938], [5.925718, 0.030023, 4.093053], [11.635682, 5.840147, 4.080895], [5.870376, 5.788349, 4.088259], [2.938316, 0.015859, 4.452932], [8.502186, 4.909751, 14.704662], [5.012403, 0.335753, 14.717626], [7.258432, -1.514204, 14.724595], [9.598223, -3.205466, 14.708144], [6.136643, 6.704945, 15.080821], [10.51971, 5.234338, 12.637752], [7.058155, 0.57604, 12.741907], [6.36626, 4.796187, 12.763252], [2.871293, -0.129712, 12.750502], [5.233267, -1.725553, 12.727373], [6.701897, 2.643285, 10.660181], [6.097278, 6.697583, 10.661363], [8.438618, 4.970155, 10.666319], [4.970228, 0.282221, 10.657208], [7.304584, -1.451785, 10.655946], [2.927489, 0.006272, 8.6692], [5.309487, -1.757859, 8.570228], [10.519618, 5.293036, 8.585043], [6.996448, 0.546593, 8.571825], [6.375607, 4.682845, 8.57924], [4.926617, 0.337942, 6.584336], [7.314312, -1.445496, 6.220136], [3.843585, 8.429621, 6.5863], [6.176442, 6.761773, 6.588737], [8.417565, 4.926735, 6.584388]]}, "relaxed_by_dft_angstrom": {"symbols": ["Au", "Au", "Au", "Au", "Au", "Au", "Au", "Au", "Au", "Au", "Au", "Au", "Au", "Au", "Au", "Au", "Au", "Au", "Au", "Au", "Au", "Au", "Au", "Au", "Au", "Au", "Au", "Au", "Au", "Au", "Au", "Zn", "Au", "Au", "Au", "Au", "Au", "Au", "Au", "Au", "Au", "Au", "Au", "Au", "Au", "Au", "Au", "Au", "Au", "Au", "Au", "Au", "Au", "Au", "Au", "Au", "Au", "Au", "Au", "Au", "Au", "Au", "Au", "Au", "Au", "Au", "Au", "Au", "Au", "Au", "Au", "Au", "Au", "Au", "Au", "Au", "Au", "Au", "Au", "Au", "Au", "Au", "Au", "Au", "Au", "Au", "Au", "Au", "Au", "Au", "Au", "Au", "Au", "Au", "Au", "Au", "Au", "Au", "Au", "Au"], "cell": [[8.748961, -2.91632, 0.0], [2.91632, 8.748961, 0.0], [1.749792, -0.583264, 21.268301]], "positions": [[10.554816, 2.268684, 17.178332], [4.688446, 2.33872, 16.834547], [4.702801, 5.291015, 17.206804], [7.677199, 2.339661, 17.192018], [10.470121, -0.591478, 17.20175], [11.951745, 3.809559, 19.180277], [6.147356, 3.746525, 19.20619], [9.077726, 0.879727, 19.281774], [3.263464, 0.91919, 19.188731], [3.28731, 3.773694, 19.191052], [0.033357, 0.004743, 0.012514], [10.546393, -0.5797, 21.278831], [10.540409, 2.343655, 21.271862], [2.944279, 2.91507, 0.020814], [2.936414, 5.84147, 0.011588], [1.53288, 1.447498, 2.101815], [10.196439, 1.486732, 2.101098], [10.219391, 4.340293, 2.104856], [4.40632, 4.387995, 2.004144], [7.340869, 1.508764, 2.090392], [2.938111, 2.990044, 4.09037], [3.009741, 5.856951, 4.092516], [5.80398, 2.923212, 4.082714], [8.791112, -0.045242, 4.089111], [8.769074, 2.930462, 4.453208], [2.688147, 1.991007, 14.699546], [10.847172, 3.249382, 14.662412], [4.315809, 4.399322, 14.677125], [6.653672, 2.702664, 14.70895], [9.055138, 0.870122, 15.067408], [4.67038, 2.321698, 12.638561], [4.088643, 6.406259, 12.729516], [9.351903, -1.121245, 12.750758], [8.716736, 2.879419, 12.715242], [11.048318, 1.185758, 12.720028], [9.634085, -3.227374, 10.676325], [9.048693, 0.870445, 10.646885], [2.616626, 2.036071, 10.667604], [10.831242, 3.208069, 10.675851], [4.371016, 4.410681, 10.698536], [8.758217, 2.92828, 8.673128], [2.387636, 4.073976, 8.58544], [4.683195, 2.383963, 8.587695], [4.076626, 6.366402, 8.553131], [9.292253, -1.152885, 8.568959], [10.752892, 3.262954, 6.582213], [4.3946, 4.383865, 6.222207], [6.755491, 2.588808, 6.590807], [9.097551, 0.932925, 6.589831], [2.594371, 2.013133, 6.587255], [4.716301, -0.643803, 17.211002], [10.532549, 5.235443, 16.827628], [7.611413, -0.528009, 17.207069], [1.841658, -0.568974, 17.202293], [7.55878, 5.235969, 17.209859], [6.122107, 0.897589, 19.19265], [9.061404, -2.082798, 19.201272], [6.158647, 6.707341, 19.287787], [9.101896, 3.829214, 19.178584], [9.122772, 6.687165, 19.191902], [5.869703, 2.922167, 0.013184], [7.634223, 5.250965, 21.277341], [4.707566, -0.573014, 21.273398], [8.779619, 5.829888, 0.015574], [5.855731, 0.006823, 0.010672], [7.366768, 4.36618, 2.100722], [4.364714, -1.428721, 2.101343], [4.388334, 1.42407, 2.103986], [7.321921, -1.445503, 2.006088], [4.425234, 7.340571, 2.089495], [8.770436, 5.908856, 4.091251], [5.925763, 0.028358, 4.093958], [11.637527, 5.835611, 4.083231], [5.87336, 5.788197, 4.089003], [2.939286, 0.014464, 4.457301], [8.50786, 4.908862, 14.702477], [5.011161, 0.343284, 14.714162], [7.259147, -1.516605, 14.720243], [9.601818, -3.224758, 14.69102], [6.150402, 6.71138, 15.091548], [10.521758, 5.233195, 12.633654], [7.055095, 0.576786, 12.742966], [6.363099, 4.800554, 12.762442], [2.866485, -0.133514, 12.750156], [5.229365, -1.726383, 12.730182], [6.702495, 2.6391, 10.660875], [6.094413, 6.699817, 10.666661], [8.435169, 4.969488, 10.669907], [4.963596, 0.282776, 10.65939], [7.301061, -1.451506, 10.66134], [2.921191, 0.005068, 8.671644], [5.307648, -1.755735, 8.574368], [10.517845, 5.290341, 8.591727], [6.994834, 0.545268, 8.573126], [6.378264, 4.683929, 8.580887], [4.925803, 0.343954, 6.586122], [7.314379, -1.446952, 6.218365], [3.84321, 8.426086, 6.58997], [6.183599, 6.761769, 6.590029], [8.422734, 4.926599, 6.585761]]}}, {"cell": "Σ5(100) twist boundary with one Zn", "site": "in place of one Au, 0.0 Å from site 5, 12 neighbours at 2.83–2.95 Å and the next at 4.10", "energy_from_the_grain_eV": -0.035, "k_mesh": [4, 4, 2], "energy_eV": -1306509.6055568776, "stress_GPa": [[2.1025, -0.0371, -0.0808], [-0.0371, 2.0121, 0.0267], [-0.0808, 0.0267, 0.5769]], "total_site_moment_bohr_magnetons": 0.0, "start_made_by": "relaxation in the learned potential PET-OMat", "start_angstrom": {"symbols": ["Au", "Au", "Au", "Au", "Au", "Au", "Au", "Au", "Au", "Au", "Au", "Au", "Au", "Au", "Au", "Au", "Au", "Au", "Au", "Au", "Au", "Au", "Au", "Au", "Au", "Au", "Au", "Au", "Au", "Au", "Au", "Au", "Au", "Au", "Au", "Au", "Au", "Au", "Au", "Au", "Au", "Au", "Au", "Au", "Au", "Au", "Au", "Au", "Au", "Au", "Au", "Au", "Au", "Au", "Au", "Au", "Au", "Au", "Au", "Au", "Au", "Au", "Au", "Au", "Au", "Au", "Au", "Au", "Au", "Au", "Au", "Au", "Au", "Au", "Au", "Au", "Au", "Au", "Au", "Au", "Zn", "Au", "Au", "Au", "Au", "Au", "Au", "Au", "Au", "Au", "Au", "Au", "Au", "Au", "Au", "Au", "Au", "Au", "Au", "Au"], "cell": [[8.748961, -2.91632, 0.0], [2.91632, 8.748961, 0.0], [1.749792, -0.583264, 21.268301]], "positions": [[10.544219, 2.271087, 17.190465], [4.684874, 2.329848, 16.843154], [4.695108, 5.305262, 17.209436], [7.669377, 2.322291, 17.207728], [10.455915, -0.59089, 17.209078], [11.942246, 3.807246, 19.187946], [6.140124, 3.74255, 19.201498], [9.067789, 0.869648, 19.286288], [3.25091, 0.913261, 19.184067], [3.282608, 3.770815, 19.187597], [0.023885, -0.000708, 0.01246], [10.538823, -0.584304, 21.277807], [10.531074, 2.338928, 21.273379], [2.935062, 2.909116, 0.0157], [2.92917, 5.833249, 0.010637], [1.520563, 1.44213, 2.100515], [10.184718, 1.480472, 2.10037], [10.209917, 4.335499, 2.104144], [4.397347, 4.377801, 2.005828], [7.329326, 1.501529, 2.090063], [2.924439, 2.981748, 4.087572], [2.998568, 5.849159, 4.088064], [5.792647, 2.908914, 4.089902], [8.777423, -0.049724, 4.092371], [8.766718, 2.92502, 4.455696], [2.679373, 1.994739, 14.715097], [10.832662, 3.273345, 14.681111], [4.326459, 4.341612, 14.717081], [6.680635, 2.686997, 14.720706], [9.05513, 0.876577, 15.069908], [4.680447, 2.341142, 12.633331], [4.130122, 6.438405, 12.736285], [9.339321, -1.121414, 12.737047], [8.76389, 2.890548, 12.721376], [11.052418, 1.172904, 12.728513], [9.604132, -3.197135, 10.702656], [9.056215, 0.877241, 10.639755], [2.623247, 2.054051, 10.645537], [10.813208, 3.253612, 10.705579], [4.377499, 4.401351, 10.654815], [8.779302, 2.938132, 8.677233], [2.398649, 4.08806, 8.566127], [4.693597, 2.386071, 8.578049], [4.084266, 6.391586, 8.581023], [9.303028, -1.149207, 8.578506], [10.767191, 3.261396, 6.584774], [4.38589, 4.382547, 6.220848], [6.768753, 2.604783, 6.592712], [9.099327, 0.930006, 6.590122], [2.597401, 2.004392, 6.583993], [4.695832, -0.660355, 17.204689], [10.517802, 5.244336, 16.83998], [7.595828, -0.542945, 17.197495], [1.825513, -0.574786, 17.196301], [7.551165, 5.221938, 17.193749], [6.106025, 0.88515, 19.186254], [9.050338, -2.087445, 19.203205], [6.151959, 6.701114, 19.287267], [9.088926, 3.825735, 19.183482], [9.11063, 6.679918, 19.189733], [5.858075, 2.913208, 0.010474], [7.623492, 5.243179, 21.28076], [4.695504, -0.578967, 21.272511], [8.766365, 5.824744, 0.019092], [5.841464, 0.000643, 0.010352], [7.354698, 4.355017, 2.106911], [4.349316, -1.437535, 2.101571], [4.376208, 1.418656, 2.102468], [7.312061, -1.451006, 2.004625], [4.412945, 7.333768, 2.090488], [8.759687, 5.900706, 4.088882], [5.914046, 0.014742, 4.08741], [11.627435, 5.832453, 4.085285], [5.86141, 5.777322, 4.094633], [2.936499, 0.004049, 4.450636], [8.528266, 4.929949, 14.677178], [5.01989, 0.340206, 14.719363], [7.264052, -1.508926, 14.681649], [9.581181, -3.163937, 14.685499], [6.137841, 6.709409, 15.070532], [10.513936, 5.259378, 12.675527], [7.053562, 0.600933, 12.732786], [6.420927, 4.71645, 12.735194], [2.934864, -0.026305, 12.718288], [5.224625, -1.741486, 12.73282], [6.727671, 2.645311, 10.642992], [6.143505, 6.706699, 10.644825], [8.503858, 4.977453, 10.708427], [4.995092, 0.291915, 10.643724], [7.30816, -1.475211, 10.708252], [2.92895, 0.008855, 8.668615], [5.314448, -1.757876, 8.584684], [10.530606, 5.306897, 8.576953], [7.008475, 0.540603, 8.564475], [6.387952, 4.689113, 8.571122], [4.937135, 0.34908, 6.583968], [7.309495, -1.447607, 6.224212], [3.850922, 8.423775, 6.586081], [6.189082, 6.762249, 6.589714], [8.437585, 4.929529, 6.589253]]}, "relaxed_by_dft_angstrom": {"symbols": ["Au", "Au", "Au", "Au", "Au", "Au", "Au", "Au", "Au", "Au", "Au", "Au", "Au", "Au", "Au", "Au", "Au", "Au", "Au", "Au", "Au", "Au", "Au", "Au", "Au", "Au", "Au", "Au", "Au", "Au", "Au", "Au", "Au", "Au", "Au", "Au", "Au", "Au", "Au", "Au", "Au", "Au", "Au", "Au", "Au", "Au", "Au", "Au", "Au", "Au", "Au", "Au", "Au", "Au", "Au", "Au", "Au", "Au", "Au", "Au", "Au", "Au", "Au", "Au", "Au", "Au", "Au", "Au", "Au", "Au", "Au", "Au", "Au", "Au", "Au", "Au", "Au", "Au", "Au", "Au", "Zn", "Au", "Au", "Au", "Au", "Au", "Au", "Au", "Au", "Au", "Au", "Au", "Au", "Au", "Au", "Au", "Au", "Au", "Au", "Au"], "cell": [[8.748961, -2.91632, 0.0], [2.91632, 8.748961, 0.0], [1.749792, -0.583264, 21.268301]], "positions": [[10.544219, 2.271087, 17.190465], [4.684874, 2.329848, 16.843154], [4.695108, 5.305262, 17.209436], [7.669377, 2.322291, 17.207728], [10.455915, -0.59089, 17.209078], [11.942246, 3.807246, 19.187946], [6.140124, 3.74255, 19.201498], [9.067789, 0.869648, 19.286288], [3.25091, 0.913261, 19.184067], [3.282608, 3.770815, 19.187597], [0.023885, -0.000708, 0.01246], [10.538823, -0.584304, 21.277807], [10.531074, 2.338928, 21.273379], [2.935062, 2.909116, 0.0157], [2.92917, 5.833249, 0.010637], [1.520563, 1.44213, 2.100515], [10.184718, 1.480472, 2.10037], [10.209917, 4.335499, 2.104144], [4.397347, 4.377801, 2.005828], [7.329326, 1.501529, 2.090063], [2.924439, 2.981748, 4.087572], [2.998568, 5.849159, 4.088064], [5.792647, 2.908914, 4.089902], [8.777423, -0.049724, 4.092371], [8.766718, 2.92502, 4.455696], [2.679373, 1.994739, 14.715097], [10.832662, 3.273345, 14.681111], [4.326459, 4.341612, 14.717081], [6.680635, 2.686997, 14.720706], [9.05513, 0.876577, 15.069908], [4.680447, 2.341142, 12.633331], [4.130122, 6.438405, 12.736285], [9.339321, -1.121414, 12.737047], [8.76389, 2.890548, 12.721376], [11.052418, 1.172904, 12.728513], [9.604132, -3.197135, 10.702656], [9.056215, 0.877241, 10.639755], [2.623247, 2.054051, 10.645537], [10.813208, 3.253612, 10.705579], [4.377499, 4.401351, 10.654815], [8.779302, 2.938132, 8.677233], [2.398649, 4.08806, 8.566127], [4.693597, 2.386071, 8.578049], [4.084266, 6.391586, 8.581023], [9.303028, -1.149207, 8.578506], [10.767191, 3.261396, 6.584774], [4.38589, 4.382547, 6.220848], [6.768753, 2.604783, 6.592712], [9.099327, 0.930006, 6.590122], [2.597401, 2.004392, 6.583993], [4.695832, -0.660355, 17.204689], [10.517802, 5.244336, 16.83998], [7.595828, -0.542945, 17.197495], [1.825513, -0.574786, 17.196301], [7.551165, 5.221938, 17.193749], [6.106025, 0.88515, 19.186254], [9.050338, -2.087445, 19.203205], [6.151959, 6.701114, 19.287267], [9.088926, 3.825735, 19.183482], [9.11063, 6.679918, 19.189733], [5.858075, 2.913208, 0.010474], [7.623492, 5.243179, 21.28076], [4.695504, -0.578967, 21.272511], [8.766365, 5.824744, 0.019092], [5.841464, 0.000643, 0.010352], [7.354698, 4.355017, 2.106911], [4.349316, -1.437535, 2.101571], [4.376208, 1.418656, 2.102468], [7.312061, -1.451006, 2.004625], [4.412945, 7.333768, 2.090488], [8.759687, 5.900706, 4.088882], [5.914046, 0.014742, 4.08741], [11.627435, 5.832453, 4.085285], [5.86141, 5.777322, 4.094633], [2.936499, 0.004049, 4.450636], [8.528266, 4.929949, 14.677178], [5.01989, 0.340206, 14.719363], [7.264052, -1.508926, 14.681649], [9.581181, -3.163937, 14.685499], [6.137841, 6.709409, 15.070532], [10.513936, 5.259378, 12.675527], [7.053562, 0.600933, 12.732786], [6.420927, 4.71645, 12.735194], [2.934864, -0.026305, 12.718288], [5.224625, -1.741486, 12.73282], [6.727671, 2.645311, 10.642992], [6.143505, 6.706699, 10.644825], [8.503858, 4.977453, 10.708427], [4.995092, 0.291915, 10.643724], [7.30816, -1.475211, 10.708252], [2.92895, 0.008855, 8.668615], [5.314448, -1.757876, 8.584684], [10.530606, 5.306897, 8.576953], [7.008475, 0.540603, 8.564475], [6.387952, 4.689113, 8.571122], [4.937135, 0.34908, 6.583968], [7.309495, -1.447607, 6.224212], [3.850922, 8.423775, 6.586081], [6.189082, 6.762249, 6.589714], [8.437585, 4.929529, 6.589253]]}}, {"cell": "Σ5(100) twist boundary with one Zn", "site": "interstitial, 9 neighbours at 2.50–2.81 Å and the next at 3.65", "energy_from_the_grain_eV": 0.131, "k_mesh": [4, 4, 2], "energy_eV": -1319672.9228043084, "stress_GPa": [[0.432, -0.0722, -0.3898], [-0.0722, 0.5178, 0.1011], [-0.3898, 0.1011, -0.6189]], "total_site_moment_bohr_magnetons": 0.0, "start_made_by": "relaxation in the learned potential PET-OMat", "start_angstrom": {"symbols": ["Au", "Au", "Au", "Au", "Au", "Au", "Au", "Au", "Au", "Au", "Au", "Au", "Au", "Au", "Au", "Au", "Au", "Au", "Au", "Au", "Au", "Au", "Au", "Au", "Au", "Au", "Au", "Au", "Au", "Au", "Au", "Au", "Au", "Au", "Au", "Au", "Au", "Au", "Au", "Au", "Au", "Au", "Au", "Au", "Au", "Au", "Au", "Au", "Au", "Au", "Au", "Au", "Au", "Au", "Au", "Au", "Au", "Au", "Au", "Au", "Au", "Au", "Au", "Au", "Au", "Au", "Au", "Au", "Au", "Au", "Au", "Au", "Au", "Au", "Au", "Au", "Au", "Au", "Au", "Au", "Au", "Au", "Au", "Au", "Au", "Au", "Au", "Au", "Au", "Au", "Au", "Au", "Au", "Au", "Au", "Au", "Au", "Au", "Au", "Au", "Zn"], "cell": [[8.748961, -2.91632, 0.0], [2.91632, 8.748961, 0.0], [1.749792, -0.583264, 21.268301]], "positions": [[10.810896, 2.213892, 17.178231], [4.622525, 2.185723, 16.871266], [4.956855, 5.104223, 17.272635], [7.913576, 2.350373, 17.275161], [10.608651, -0.660001, 17.269178], [12.175709, 3.731358, 19.170114], [6.368307, 3.709568, 19.300998], [9.252159, 0.841898, 19.31814], [3.422508, 0.816461, 19.202613], [3.45244, 3.697005, 19.234721], [0.187995, -0.05381, 0.038293], [10.691134, -0.637352, 21.296035], [10.707109, 2.289211, 21.294844], [3.086258, 2.862928, 0.033317], [3.091446, 5.795639, 0.020067], [1.64898, 1.410831, 2.102574], [10.312738, 1.443219, 2.114085], [10.353736, 4.290137, 2.098005], [4.514509, 4.363928, 2.012873], [7.466201, 1.454628, 2.108833], [3.054684, 2.950481, 4.073446], [3.102876, 5.828082, 4.106914], [5.887624, 2.896864, 4.049582], [8.908145, -0.101368, 4.106311], [8.800559, 2.903735, 4.417862], [2.419479, 1.955029, 14.611066], [10.541269, 3.401159, 14.7219], [3.819464, 4.378386, 14.878023], [6.460575, 3.425878, 15.130771], [9.159393, 0.917703, 15.102744], [4.586425, 2.428403, 12.812547], [3.949199, 6.390321, 12.686336], [9.162893, -1.075919, 12.605565], [8.469422, 2.907421, 12.871416], [10.849392, 1.243597, 12.688143], [9.471554, -3.191419, 10.497963], [8.864714, 0.96729, 10.66436], [2.469653, 2.141724, 10.602384], [10.67918, 3.230574, 10.617276], [4.241969, 4.389768, 10.656667], [8.664145, 2.960151, 8.638494], [2.26359, 4.11317, 8.537867], [4.564862, 2.434369, 8.55701], [3.981589, 6.35922, 8.508284], [9.166578, -1.086949, 8.519272], [10.687979, 3.280718, 6.522064], [4.369044, 4.38179, 6.221699], [6.673358, 2.624365, 6.597452], [8.970631, 0.976572, 6.570816], [2.468395, 2.04533, 6.541047], [4.916114, -0.719016, 17.186889], [10.691734, 5.206013, 16.927101], [7.823118, -0.674101, 17.330734], [2.01221, -0.649814, 17.146047], [7.807871, 5.193072, 17.267103], [6.292166, 0.869698, 19.227331], [9.241744, -2.18285, 19.259028], [6.322293, 6.66094, 19.277331], [9.341281, 3.769835, 19.237357], [9.255037, 6.643484, 19.269734], [6.034795, 2.879251, 0.055866], [7.793278, 5.216119, 21.327029], [4.843261, -0.61706, 21.291973], [8.938643, 5.77769, 0.048349], [6.00177, -0.032951, 0.026327], [7.49588, 4.327409, 2.114951], [4.482644, -1.452954, 2.124391], [4.509188, 1.382921, 2.097132], [7.432416, -1.468727, 2.017246], [4.553714, 7.291235, 2.115425], [8.893092, 5.877016, 4.070322], [6.012644, 0.011139, 4.121943], [11.725387, 5.803106, 4.057764], [5.997962, 5.739095, 4.112557], [2.970359, -0.005903, 4.431462], [8.447073, 5.267179, 14.625829], [4.40363, 0.042809, 14.597977], [7.383071, -1.455726, 14.721656], [9.560582, -3.266174, 14.691194], [5.840764, 6.474416, 14.982719], [10.42093, 5.28975, 12.575791], [6.802285, 0.642679, 12.855434], [6.279733, 4.778066, 12.681762], [2.665108, 0.000126, 12.482674], [5.12503, -1.682554, 12.540533], [6.579683, 2.691648, 10.709871], [6.004799, 6.711841, 10.548709], [8.360194, 4.976618, 10.610811], [4.840336, 0.418473, 10.650737], [7.174688, -1.384273, 10.582902], [2.856743, 0.066479, 8.634395], [5.219332, -1.700195, 8.526622], [10.39, 5.317177, 8.500471], [6.867875, 0.62303, 8.587443], [6.300661, 4.701067, 8.555239], [4.85691, 0.396571, 6.544082], [7.281942, -1.451927, 6.219687], [3.784209, 8.441153, 6.600471], [6.100098, 6.806407, 6.58125], [8.312138, 4.949739, 6.528836], [6.569769, 0.893593, 15.599072]]}, "relaxed_by_dft_angstrom": {"symbols": ["Au", "Au", "Au", "Au", "Au", "Au", "Au", "Au", "Au", "Au", "Au", "Au", "Au", "Au", "Au", "Au", "Au", "Au", "Au", "Au", "Au", "Au", "Au", "Au", "Au", "Au", "Au", "Au", "Au", "Au", "Au", "Au", "Au", "Au", "Au", "Au", "Au", "Au", "Au", "Au", "Au", "Au", "Au", "Au", "Au", "Au", "Au", "Au", "Au", "Au", "Au", "Au", "Au", "Au", "Au", "Au", "Au", "Au", "Au", "Au", "Au", "Au", "Au", "Au", "Au", "Au", "Au", "Au", "Au", "Au", "Au", "Au", "Au", "Au", "Au", "Au", "Au", "Au", "Au", "Au", "Au", "Au", "Au", "Au", "Au", "Au", "Au", "Au", "Au", "Au", "Au", "Au", "Au", "Au", "Au", "Au", "Au", "Au", "Au", "Au", "Zn"], "cell": [[8.748961, -2.91632, 0.0], [2.91632, 8.748961, 0.0], [1.749792, -0.583264, 21.268301]], "positions": [[10.785313, 2.202162, 17.171328], [4.658545, 2.207093, 16.929286], [4.928991, 5.145123, 17.274004], [7.901117, 2.354851, 17.268886], [10.606327, -0.673265, 17.257482], [12.147203, 3.737146, 19.17922], [6.343835, 3.705568, 19.288718], [9.24473, 0.840808, 19.307516], [3.41152, 0.823287, 19.208828], [3.440675, 3.704935, 19.236288], [0.188163, -0.056598, 0.040912], [10.691263, -0.635952, 21.297499], [10.69723, 2.29079, 21.28996], [3.084802, 2.862816, 0.035569], [3.089045, 5.799074, 0.025356], [1.655981, 1.405396, 2.107648], [10.323356, 1.440446, 2.111022], [10.353419, 4.287948, 2.097298], [4.525611, 4.362734, 2.008626], [7.478181, 1.456287, 2.112261], [3.064427, 2.950952, 4.070965], [3.105463, 5.826884, 4.108813], [5.891175, 2.89246, 4.044594], [8.919294, -0.102266, 4.10991], [8.810165, 2.90258, 4.413182], [2.433356, 1.967105, 14.613453], [10.577548, 3.401965, 14.713277], [3.833892, 4.369853, 14.876494], [6.447111, 3.418224, 15.120565], [9.145489, 0.930773, 15.084102], [4.583893, 2.425, 12.771726], [3.961999, 6.393903, 12.693298], [9.176282, -1.084092, 12.611791], [8.483849, 2.898136, 12.855079], [10.857207, 1.2424, 12.685006], [9.469517, -3.196349, 10.516043], [8.866102, 0.952022, 10.659675], [2.488614, 2.135333, 10.609555], [10.665473, 3.228059, 10.622837], [4.246922, 4.397393, 10.650031], [8.650368, 2.95997, 8.638584], [2.26111, 4.11419, 8.541607], [4.567388, 2.434722, 8.539829], [3.971786, 6.366418, 8.523376], [9.175596, -1.092709, 8.535344], [10.682845, 3.286391, 6.52647], [4.366241, 4.386335, 6.224171], [6.676744, 2.614077, 6.586546], [8.978482, 0.975665, 6.576257], [2.471874, 2.046268, 6.540222], [4.904591, -0.706696, 17.187962], [10.680178, 5.203516, 16.927059], [7.820547, -0.659769, 17.308927], [1.998476, -0.653616, 17.15984], [7.773242, 5.211164, 17.255004], [6.286428, 0.858987, 19.236024], [9.231398, -2.172638, 19.257997], [6.316414, 6.663988, 19.283546], [9.316038, 3.779866, 19.225934], [9.257214, 6.645349, 19.252889], [6.030516, 2.874539, 0.048079], [7.790985, 5.214833, 21.314058], [4.84204, -0.623493, 21.292707], [8.937512, 5.780179, 0.046015], [6.005294, -0.036642, 0.027864], [7.498049, 4.326967, 2.108179], [4.493001, -1.461542, 2.121313], [4.514244, 1.375863, 2.09302], [7.447589, -1.472957, 2.017843], [4.561926, 7.289201, 2.122645], [8.901612, 5.874864, 4.070488], [6.023039, 0.007997, 4.116427], [11.727865, 5.796685, 4.063401], [6.004975, 5.735155, 4.11377], [2.978351, -0.009404, 4.428085], [8.471264, 5.225876, 14.633825], [4.421262, 0.087725, 14.609418], [7.354791, -1.457714, 14.715682], [9.560665, -3.240204, 14.700461], [5.86851, 6.488191, 14.986296], [10.421567, 5.287828, 12.578417], [6.814364, 0.643139, 12.849329], [6.288389, 4.777244, 12.688059], [2.677651, -0.004556, 12.499988], [5.121753, -1.680634, 12.572404], [6.579021, 2.681497, 10.69562], [6.006974, 6.717141, 10.559833], [8.352286, 4.977127, 10.620181], [4.85174, 0.398637, 10.639014], [7.172044, -1.395726, 10.591437], [2.847489, 0.070461, 8.637374], [5.206463, -1.705165, 8.532753], [10.381553, 5.318652, 8.502586], [6.871698, 0.606451, 8.573188], [6.290802, 4.702501, 8.552517], [4.85654, 0.388729, 6.539919], [7.282145, -1.451877, 6.226208], [3.779981, 8.443655, 6.60504], [6.089093, 6.809076, 6.584084], [8.300117, 4.950521, 6.52787], [6.573344, 0.895639, 15.593735]]}}], "run_times": ["r²SCAN equation of state in the DFT code (1 atoms): 14 s on 16 vCPUs (Intel Xeon).", "vibrations with the learned potential PET-OMat (108 atoms): 68 s on 16 vCPUs (Intel Xeon).", "search for sites, and vibrations, with the learned potential PET-OMat, 4 runs (96 to 108 atoms): 70 to 201 s each on 16 vCPUs (AMD EPYC, Intel Xeon).", "r²SCAN relaxation, 8 runs (96 to 108 atoms): 155 to 1,288 s each on 16 vCPUs (AMD EPYC, Intel Xeon).", "search for the boundary's structure with the learned potential PET-OMat, 3 runs (96 to 100 atoms): 54 to 71 s each on 16 vCPUs (AMD EPYC, Intel Xeon).", "r²SCAN relaxation, 8 runs (96 to 101 atoms): 173 to 533 s each on 60 vCPUs (AMD EPYC)."]}